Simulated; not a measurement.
{"material": "Zr in Ir at 750 K", "family": "solutes at the grain boundaries of liners, plugs and other chip metals", "design": {"metal": "Ir", "solute": "Zr", "kelvin": 750}, "subject": "A solute's segregation to high-angle grain boundaries of a metal", "method": "The DFT code: r²SCAN with PAW at 420 eV and Gaussian smearing of 0.2 eV, extrapolated to none, with spin where the host is Co, and a starting spin on solutes that may keep one. One solute lies in a crystal of 96 to 128 atoms, or at one of three high-angle boundaries in a periodic bicrystal of 80 to 112. The learned potential PET-OMat (or PET-MAD, for Ti, and for O and F in Co, Mo and W) picks up to four sites at each, and DFT relaxes them. The boundaries' widths, the harmonic vibrations and the thermal expansion come from such a potential. White and Coghlan's isotherm combines the sites. Each energy is corrected, from DFT's stress, for the strain that the cell would release if the grain could swell or the boundary widen. The boundary's stiffness is the potential's.", "check_against_measurements": {"summary": "No usable free energy of one solute was found measured in any of these metals, so the checks are on others. On fourteen pairs in Cu, Ni, Al, Pt and Nb, the change between two solutes was 0.28 eV off, against 0.46 for predicting no change, and on ten in Fe it was 0.55 against 0.35, mostly since P and S were 1.1 and 0.7 eV too strong, with nearly every large change in the right direction. The measured values were about 0.6 of ours, so the error grows with the strength. Four pairs in hcp metals were checked, which is too few for a verdict. Ca and Y in Mg (−0.37 and −0.25 eV) were near the −0.32 and −0.27 that we derived from single boundaries' profiles (Mouhib 2024, whose own value from the peak is about −0.16, and Robson 2016). Co and Cr in Zr were too strong by 1.2 and 0.5 eV, against tracer diffusion's −0.07 and 0 (Corvalán Moya 2007), and the cause is unchecked. In an as-grown Ru film, which needn't be at equilibrium, one impurity that segregates in our calculation wasn't enriched at the boundaries (Wang and co-workers). Nothing checks the deepest site or the added volume, and the clean boundaries' energies, which the reports print, failed a check against hot metals, by threefold in W and Mo.", "properties": {"free energy of segregation to the boundaries": {"bar": "unchecked", "least_change_taken_as_resolved": "0.7 eV"}}, "failed": {"a clean boundary's energy": "an error in a change of 0.60 in the logarithm, against a bar of 0.30 and 0.50 for predicting no change"}}, "limits": "Three ordered boundaries stand for a polycrystal's. The sites fill independently, so solutes neither attract nor repel one another, beyond their own images 5 to 10 Å away. Whether the solute would dissolve or precipitate isn't tested. A site is set aside if the boundary rebuilds around it and stays so without the solute. In the small cell one grain can slide about 1 Å towards a solute. Such sites are kept, and their number is rough. A solute with no preference comes out near −0.05 eV, since the sites that are counted can make several monolayers. The boundaries in Ti, hcp Co and Au include twins or other boundaries of low energy, since some that are more general rebuild in the potential. r²SCAN in the DFT code gives hcp Co a fault of −75 mJ/m², against a measured 27 (Korner 1983), and magnetises Pd, which is held nonmagnetic here. The causes are unchecked. A solute with spin starts from one state in each cell, and no lower one is sought. In test cells of non-magnetic metals, of which only Cu's had a grain boundary, other starts lowered none by more than 0.13 eV, except Co in Au (0.7 eV). At the twist boundaries of Ti and hcp Co, the k-mesh lacks some of the cell's symmetry along its long axis, which the DFT code may warn of. The effect wasn't measured.", "values": [{"property": "volume that one dissolved atom adds", "value": 5.318, "unit": "Å³"}, {"property": "free energy of segregation to the boundaries", "value": -0.731, "unit": "eV"}, {"property": "segregation energy at the deepest site that was calculated", "value": -1.058, "unit": "eV"}], "free_energy_of_segregation_eV_by_kelvin": {"400": -0.768, "500": -0.758, "600": -0.747, "700": -0.737, "800": -0.725, "900": -0.714}, "report": "Ir is fcc here, with a = 3.844 Å and a bulk modulus of 377 GPa.\nIn the grain, Zr (in place of one Ir, 12 neighbours at 2.75 Å and the next at 3.83) changes the volume by +5.32 Å³, or +37% of one Ir atom's. The learned potential PET-OMat relaxed that cell, and r²SCAN relaxed it further.\nThe energy to move one Zr from the grain to each site, without vibrations, so that a negative one attracts it. The learned potential PET-OMat picked and first relaxed these sites, and r²SCAN in the DFT code relaxed them further wherever its forces asked for that. A site's number names a place in that clean boundary, and is the same for every solute in this metal. Its count can take in other sites that are nearly alike.\n  Σ5(210) tilt, clean 1.67 J/m² at 0 K:\n    -1.06 eV, counted as 6.1 sites/nm² (in place of one Ir, 0.0 Å from site 3, 12 neighbours at 2.85–2.91 Å and the next at 3.84)\n    -0.80 eV, counted as 12.1 sites/nm² (in place of one Ir, 0.3 Å from site 4, 11 neighbours at 2.70–3.00 Å and the next at 3.41)\n  Σ9(221) tilt, clean 1.33 J/m² at 0 K:\n    -0.59 eV, counted as 9.0 sites/nm² (in place of one Ir, 0.4 Å from site 2, with like sites only 2.72 Å apart, 11 neighbours at 2.58–3.01 Å and the next at 3.51)\n    -0.44 eV, counted as 9.0 sites/nm² (in place of one Ir, 0.1 Å from site 6, with like sites only 2.70 Å apart, 12 neighbours at 2.69–2.84 Å and the next at 3.74)\n    -0.23 eV, counted as 9.0 sites/nm² (in place of one Ir, 0.2 Å from site 4, with like sites only 2.72 Å apart, 11 neighbours at 2.69–2.93 Å and the next at 3.61)\n  Σ5(100) twist, clean 1.35 J/m² at 0 K:\n    -0.83 eV, counted as 5.4 sites/nm² (in place of one Ir, 0.0 Å from site 2, 12 neighbours at 2.79–2.86 Å and the next at 3.80)\n    -0.34 eV, counted as 21.7 sites/nm² (in place of one Ir, 0.1 Å from site 3, with like sites only 2.70 Å apart, 12 neighbours at 2.69–2.85 Å and the next at 3.75)\nTo the three boundaries together, at 750 K and a quarter of a monolayer, the free energy of segregation is -0.73 eV. It would be -0.78 without the vibrations and thermal expansion, which are the learned potential's, on the structures that it relaxed.", "cells": [{"cell": "clean grain", "k_mesh": [6, 6, 6], "energy_eV": -1290461.7079003535, "stress_GPa": [[-0.1337, -0.0, -0.0], [-0.0, -0.1337, 0.0], [-0.0, 0.0, -0.1337]], "total_site_moment_bohr_magnetons": 0.0, "start_made_by": "the ideal lattice", "start_angstrom": {"symbols": ["Ir", "Ir", "Ir", "Ir", "Ir", "Ir", "Ir", "Ir", "Ir", "Ir", "Ir", "Ir", "Ir", "Ir", "Ir", "Ir", "Ir", "Ir", "Ir", "Ir", "Ir", "Ir", "Ir", "Ir", "Ir", "Ir", "Ir", "Ir", "Ir", "Ir", "Ir", "Ir", "Ir", "Ir", "Ir", "Ir", "Ir", "Ir", "Ir", "Ir", "Ir", "Ir", "Ir", "Ir", "Ir", "Ir", "Ir", "Ir", "Ir", "Ir", "Ir", "Ir", "Ir", "Ir", "Ir", "Ir", "Ir", "Ir", "Ir", "Ir", "Ir", "Ir", "Ir", "Ir", "Ir", "Ir", "Ir", "Ir", "Ir", "Ir", "Ir", "Ir", "Ir", "Ir", "Ir", "Ir", "Ir", "Ir", "Ir", "Ir", "Ir", "Ir", "Ir", "Ir", "Ir", "Ir", "Ir", "Ir", "Ir", "Ir", "Ir", "Ir", "Ir", "Ir", "Ir", "Ir", "Ir", "Ir", "Ir", "Ir", "Ir", "Ir", "Ir", "Ir", "Ir", "Ir", "Ir", "Ir"], "cell": [[11.5329, 0.0, 0.0], [0.0, 11.5329, 0.0], [0.0, 0.0, 11.5329]], "positions": [[0.0, 0.0, 0.0], [0.0, 1.92215, 1.92215], [1.92215, 0.0, 1.92215], [1.92215, 1.92215, 0.0], [0.0, 0.0, 3.8443], [0.0, 1.92215, 5.76645], [1.92215, 0.0, 5.76645], [1.92215, 1.92215, 3.8443], [0.0, 0.0, 7.6886], [0.0, 1.92215, 9.61075], [1.92215, 0.0, 9.61075], [1.92215, 1.92215, 7.6886], [0.0, 3.8443, 0.0], [0.0, 5.76645, 1.92215], [1.92215, 3.8443, 1.92215], [1.92215, 5.76645, 0.0], [0.0, 3.8443, 3.8443], [0.0, 5.76645, 5.76645], [1.92215, 3.8443, 5.76645], [1.92215, 5.76645, 3.8443], [0.0, 3.8443, 7.6886], [0.0, 5.76645, 9.61075], [1.92215, 3.8443, 9.61075], [1.92215, 5.76645, 7.6886], [0.0, 7.6886, 0.0], [0.0, 9.61075, 1.92215], [1.92215, 7.6886, 1.92215], [1.92215, 9.61075, 0.0], [0.0, 7.6886, 3.8443], [0.0, 9.61075, 5.76645], [1.92215, 7.6886, 5.76645], [1.92215, 9.61075, 3.8443], [0.0, 7.6886, 7.6886], [0.0, 9.61075, 9.61075], [1.92215, 7.6886, 9.61075], [1.92215, 9.61075, 7.6886], [3.8443, 0.0, 0.0], [3.8443, 1.92215, 1.92215], [5.76645, 0.0, 1.92215], [5.76645, 1.92215, 0.0], [3.8443, 0.0, 3.8443], [3.8443, 1.92215, 5.76645], [5.76645, 0.0, 5.76645], [5.76645, 1.92215, 3.8443], [3.8443, 0.0, 7.6886], [3.8443, 1.92215, 9.61075], [5.76645, 0.0, 9.61075], [5.76645, 1.92215, 7.6886], [3.8443, 3.8443, 0.0], [3.8443, 5.76645, 1.92215], [5.76645, 3.8443, 1.92215], [5.76645, 5.76645, 0.0], [3.8443, 3.8443, 3.8443], [3.8443, 5.76645, 5.76645], [5.76645, 3.8443, 5.76645], [5.76645, 5.76645, 3.8443], [3.8443, 3.8443, 7.6886], [3.8443, 5.76645, 9.61075], [5.76645, 3.8443, 9.61075], [5.76645, 5.76645, 7.6886], [3.8443, 7.6886, 0.0], [3.8443, 9.61075, 1.92215], [5.76645, 7.6886, 1.92215], [5.76645, 9.61075, 0.0], [3.8443, 7.6886, 3.8443], [3.8443, 9.61075, 5.76645], [5.76645, 7.6886, 5.76645], [5.76645, 9.61075, 3.8443], [3.8443, 7.6886, 7.6886], [3.8443, 9.61075, 9.61075], [5.76645, 7.6886, 9.61075], [5.76645, 9.61075, 7.6886], [7.6886, 0.0, 0.0], [7.6886, 1.92215, 1.92215], [9.61075, 0.0, 1.92215], [9.61075, 1.92215, 0.0], [7.6886, 0.0, 3.8443], [7.6886, 1.92215, 5.76645], [9.61075, 0.0, 5.76645], [9.61075, 1.92215, 3.8443], [7.6886, 0.0, 7.6886], [7.6886, 1.92215, 9.61075], [9.61075, 0.0, 9.61075], [9.61075, 1.92215, 7.6886], [7.6886, 3.8443, 0.0], [7.6886, 5.76645, 1.92215], [9.61075, 3.8443, 1.92215], [9.61075, 5.76645, 0.0], [7.6886, 3.8443, 3.8443], [7.6886, 5.76645, 5.76645], [9.61075, 3.8443, 5.76645], [9.61075, 5.76645, 3.8443], [7.6886, 3.8443, 7.6886], [7.6886, 5.76645, 9.61075], [9.61075, 3.8443, 9.61075], [9.61075, 5.76645, 7.6886], [7.6886, 7.6886, 0.0], [7.6886, 9.61075, 1.92215], [9.61075, 7.6886, 1.92215], [9.61075, 9.61075, 0.0], [7.6886, 7.6886, 3.8443], [7.6886, 9.61075, 5.76645], [9.61075, 7.6886, 5.76645], [9.61075, 9.61075, 3.8443], [7.6886, 7.6886, 7.6886], [7.6886, 9.61075, 9.61075], [9.61075, 7.6886, 9.61075], [9.61075, 9.61075, 7.6886]]}, "relaxed_by_dft_angstrom": {"symbols": ["Ir", "Ir", "Ir", "Ir", "Ir", "Ir", "Ir", "Ir", "Ir", "Ir", "Ir", "Ir", "Ir", "Ir", "Ir", "Ir", "Ir", "Ir", "Ir", "Ir", "Ir", "Ir", "Ir", "Ir", "Ir", "Ir", "Ir", "Ir", "Ir", "Ir", "Ir", "Ir", "Ir", "Ir", "Ir", "Ir", "Ir", "Ir", "Ir", "Ir", "Ir", "Ir", "Ir", "Ir", "Ir", "Ir", "Ir", "Ir", "Ir", "Ir", "Ir", "Ir", "Ir", "Ir", "Ir", "Ir", "Ir", "Ir", "Ir", "Ir", "Ir", "Ir", "Ir", "Ir", "Ir", "Ir", "Ir", "Ir", "Ir", "Ir", "Ir", "Ir", "Ir", "Ir", "Ir", "Ir", "Ir", "Ir", "Ir", "Ir", "Ir", "Ir", "Ir", "Ir", "Ir", "Ir", "Ir", "Ir", "Ir", "Ir", "Ir", "Ir", "Ir", "Ir", "Ir", "Ir", "Ir", "Ir", "Ir", "Ir", "Ir", "Ir", "Ir", "Ir", "Ir", "Ir", "Ir", "Ir"], "cell": [[11.5329, 0.0, 0.0], [0.0, 11.5329, 0.0], [0.0, 0.0, 11.5329]], "positions": [[-0.0, -0.0, -0.0], [-0.0, 1.92215, 1.92215], [1.92215, -0.0, 1.92215], [1.92215, 1.92215, -0.0], [-0.0, -0.0, 3.8443], [-0.0, 1.92215, 5.76645], [1.92215, -0.0, 5.76645], [1.92215, 1.92215, 3.8443], [-0.0, -0.0, 7.6886], [-0.0, 1.92215, 9.61075], [1.92215, -0.0, 9.61075], [1.92215, 1.92215, 7.6886], [-0.0, 3.8443, -0.0], [-0.0, 5.76645, 1.92215], [1.92215, 3.8443, 1.92215], [1.92215, 5.76645, -0.0], [-0.0, 3.8443, 3.8443], [-0.0, 5.76645, 5.76645], [1.92215, 3.8443, 5.76645], [1.92215, 5.76645, 3.8443], [-0.0, 3.8443, 7.6886], [-0.0, 5.76645, 9.61075], [1.92215, 3.8443, 9.61075], [1.92215, 5.76645, 7.6886], [-0.0, 7.6886, -0.0], [-0.0, 9.61075, 1.92215], [1.92215, 7.6886, 1.92215], [1.92215, 9.61075, -0.0], [-0.0, 7.6886, 3.8443], [-0.0, 9.61075, 5.76645], [1.92215, 7.6886, 5.76645], [1.92215, 9.61075, 3.8443], [-0.0, 7.6886, 7.6886], [-0.0, 9.61075, 9.61075], [1.92215, 7.6886, 9.61075], [1.92215, 9.61075, 7.6886], [3.8443, -0.0, -0.0], [3.8443, 1.92215, 1.92215], [5.76645, -0.0, 1.92215], [5.76645, 1.92215, -0.0], [3.8443, -0.0, 3.8443], [3.8443, 1.92215, 5.76645], [5.76645, -0.0, 5.76645], [5.76645, 1.92215, 3.8443], [3.8443, -0.0, 7.6886], [3.8443, 1.92215, 9.61075], [5.76645, -0.0, 9.61075], [5.76645, 1.92215, 7.6886], [3.8443, 3.8443, -0.0], [3.8443, 5.76645, 1.92215], [5.76645, 3.8443, 1.92215], [5.76645, 5.76645, -0.0], [3.8443, 3.8443, 3.8443], [3.8443, 5.76645, 5.76645], [5.76645, 3.8443, 5.76645], [5.76645, 5.76645, 3.8443], [3.8443, 3.8443, 7.6886], [3.8443, 5.76645, 9.61075], [5.76645, 3.8443, 9.61075], [5.76645, 5.76645, 7.6886], [3.8443, 7.6886, -0.0], [3.8443, 9.61075, 1.92215], [5.76645, 7.6886, 1.92215], [5.76645, 9.61075, -0.0], [3.8443, 7.6886, 3.8443], [3.8443, 9.61075, 5.76645], [5.76645, 7.6886, 5.76645], [5.76645, 9.61075, 3.8443], [3.8443, 7.6886, 7.6886], [3.8443, 9.61075, 9.61075], [5.76645, 7.6886, 9.61075], [5.76645, 9.61075, 7.6886], [7.6886, -0.0, -0.0], [7.6886, 1.92215, 1.92215], [9.61075, -0.0, 1.92215], [9.61075, 1.92215, -0.0], [7.6886, -0.0, 3.8443], [7.6886, 1.92215, 5.76645], [9.61075, -0.0, 5.76645], [9.61075, 1.92215, 3.8443], [7.6886, -0.0, 7.6886], [7.6886, 1.92215, 9.61075], [9.61075, -0.0, 9.61075], [9.61075, 1.92215, 7.6886], [7.6886, 3.8443, -0.0], [7.6886, 5.76645, 1.92215], [9.61075, 3.8443, 1.92215], [9.61075, 5.76645, -0.0], [7.6886, 3.8443, 3.8443], [7.6886, 5.76645, 5.76645], [9.61075, 3.8443, 5.76645], [9.61075, 5.76645, 3.8443], [7.6886, 3.8443, 7.6886], [7.6886, 5.76645, 9.61075], [9.61075, 3.8443, 9.61075], [9.61075, 5.76645, 7.6886], [7.6886, 7.6886, -0.0], [7.6886, 9.61075, 1.92215], [9.61075, 7.6886, 1.92215], [9.61075, 9.61075, -0.0], [7.6886, 7.6886, 3.8443], [7.6886, 9.61075, 5.76645], [9.61075, 7.6886, 5.76645], [9.61075, 9.61075, 3.8443], [7.6886, 7.6886, 7.6886], [7.6886, 9.61075, 9.61075], [9.61075, 7.6886, 9.61075], [9.61075, 9.61075, 7.6886]]}}, {"cell": "grain with one Zr", "site": "in place of one Ir, 12 neighbours at 2.75 Å and the next at 3.83", "energy_from_the_grain_eV": 0.0, "k_mesh": [6, 6, 6], "energy_eV": -1282710.3710967966, "stress_GPa": [[-1.442, -0.0, -0.0], [-0.0, -1.442, -0.0], [-0.0, -0.0, -1.442]], "total_site_moment_bohr_magnetons": 0.0, "start_made_by": "relaxation in the learned potential PET-OMat", "start_angstrom": {"symbols": ["Zr", "Ir", "Ir", "Ir", "Ir", "Ir", "Ir", "Ir", "Ir", "Ir", "Ir", "Ir", "Ir", "Ir", "Ir", "Ir", "Ir", "Ir", "Ir", "Ir", "Ir", "Ir", "Ir", "Ir", "Ir", "Ir", "Ir", "Ir", "Ir", "Ir", "Ir", "Ir", "Ir", "Ir", "Ir", "Ir", "Ir", "Ir", "Ir", "Ir", "Ir", "Ir", "Ir", "Ir", "Ir", "Ir", "Ir", "Ir", "Ir", "Ir", "Ir", "Ir", "Ir", "Ir", "Ir", "Ir", "Ir", "Ir", "Ir", "Ir", "Ir", "Ir", "Ir", "Ir", "Ir", "Ir", "Ir", "Ir", "Ir", "Ir", "Ir", "Ir", "Ir", "Ir", "Ir", "Ir", "Ir", "Ir", "Ir", "Ir", "Ir", "Ir", "Ir", "Ir", "Ir", "Ir", "Ir", "Ir", "Ir", "Ir", "Ir", "Ir", "Ir", "Ir", "Ir", "Ir", "Ir", "Ir", "Ir", "Ir", "Ir", "Ir", "Ir", "Ir", "Ir", "Ir", "Ir", "Ir"], "cell": [[11.5329, 0.0, 0.0], [0.0, 11.5329, 0.0], [0.0, 0.0, 11.5329]], "positions": [[0.001142, 0.002503, 0.005775], [0.001142, 1.946998, 1.950269], [1.945636, 0.002503, 1.950269], [1.945636, 1.946998, 0.005775], [0.001142, 0.002503, 3.840535], [0.001142, 1.925784, 5.772225], [1.924422, 0.002503, 5.772225], [1.924215, 1.925577, 3.851634], [0.001142, 0.002503, 7.703915], [0.001142, 1.946998, 9.594181], [1.945636, 0.002503, 9.594181], [1.924215, 1.925577, 7.692816], [0.001142, 3.837263, 0.005775], [0.001142, 5.768953, 1.929056], [1.924215, 3.848362, 1.928849], [1.924422, 5.768953, 0.005775], [0.001142, 3.87173, 3.875002], [0.001142, 5.768953, 5.772225], [1.929591, 3.845692, 5.772225], [1.929591, 5.768953, 3.848964], [0.001142, 3.87173, 7.669448], [0.001142, 5.768953, 9.615394], [1.924215, 3.848362, 9.615601], [1.929591, 5.768953, 7.695486], [0.001142, 7.700643, 0.005775], [0.001142, 9.590909, 1.950269], [1.924215, 7.689544, 1.928849], [1.945636, 9.590909, 0.005775], [0.001142, 7.666176, 3.875002], [0.001142, 9.612122, 5.772225], [1.929591, 7.692214, 5.772225], [1.924215, 9.612329, 3.851634], [0.001142, 7.666176, 7.669448], [0.001142, 9.590909, 9.594181], [1.924215, 7.689544, 9.615601], [1.924215, 9.612329, 7.692816], [3.835902, 0.002503, 0.005775], [3.847, 1.925577, 1.928849], [5.767592, 0.002503, 1.929056], [5.767592, 1.925784, 0.005775], [3.870368, 0.002503, 3.875002], [3.844331, 1.930952, 5.772225], [5.767592, 0.002503, 5.772225], [5.767592, 1.930952, 3.848964], [3.870368, 0.002503, 7.669448], [3.847, 1.925577, 9.615601], [5.767592, 0.002503, 9.615394], [5.767592, 1.930952, 7.695486], [3.870368, 3.87173, 0.005775], [3.844331, 5.768953, 1.934224], [5.767592, 3.845692, 1.934224], [5.767592, 5.768953, 0.005775], [3.844838, 3.8462, 3.849472], [3.847899, 5.768953, 5.772225], [5.767592, 3.84926, 5.772225], [5.767592, 5.768953, 3.852532], [3.844838, 3.8462, 7.694978], [3.844331, 5.768953, 9.610226], [5.767592, 3.845692, 9.610226], [5.767592, 5.768953, 7.691918], [3.870368, 7.666176, 0.005775], [3.847, 9.612329, 1.928849], [5.767592, 7.692214, 1.934224], [5.767592, 9.612122, 0.005775], [3.844838, 7.691707, 3.849472], [3.844331, 9.606954, 5.772225], [5.767592, 7.688646, 5.772225], [5.767592, 9.606954, 3.848964], [3.844838, 7.691707, 7.694978], [3.847, 9.612329, 9.615601], [5.767592, 7.692214, 9.610226], [5.767592, 9.606954, 7.695486], [7.699281, 0.002503, 0.005775], [7.688183, 1.925577, 1.928849], [9.589547, 0.002503, 1.950269], [9.589547, 1.946998, 0.005775], [7.664815, 0.002503, 3.875002], [7.690852, 1.930952, 5.772225], [9.610761, 0.002503, 5.772225], [9.610968, 1.925577, 3.851634], [7.664815, 0.002503, 7.669448], [7.688183, 1.925577, 9.615601], [9.589547, 0.002503, 9.594181], [9.610968, 1.925577, 7.692816], [7.664815, 3.87173, 0.005775], [7.690852, 5.768953, 1.934224], [9.610968, 3.848362, 1.928849], [9.610761, 5.768953, 0.005775], [7.690345, 3.8462, 3.849472], [7.687284, 5.768953, 5.772225], [9.605592, 3.845692, 5.772225], [9.605592, 5.768953, 3.848964], [7.690345, 3.8462, 7.694978], [7.690852, 5.768953, 9.610226], [9.610968, 3.848362, 9.615601], [9.605592, 5.768953, 7.695486], [7.664815, 7.666176, 0.005775], [7.688183, 9.612329, 1.928849], [9.610968, 7.689544, 1.928849], [9.589547, 9.590909, 0.005775], [7.690345, 7.691707, 3.849472], [7.690852, 9.606954, 5.772225], [9.605592, 7.692214, 5.772225], [9.610968, 9.612329, 3.851634], [7.690345, 7.691707, 7.694978], [7.688183, 9.612329, 9.615601], [9.610968, 7.689544, 9.615601], [9.610968, 9.612329, 7.692816]]}, "relaxed_by_dft_angstrom": {"symbols": ["Zr", "Ir", "Ir", "Ir", "Ir", "Ir", "Ir", "Ir", "Ir", "Ir", "Ir", "Ir", "Ir", "Ir", "Ir", "Ir", "Ir", "Ir", "Ir", "Ir", "Ir", "Ir", "Ir", "Ir", "Ir", "Ir", "Ir", "Ir", "Ir", "Ir", "Ir", "Ir", "Ir", "Ir", "Ir", "Ir", "Ir", "Ir", "Ir", "Ir", "Ir", "Ir", "Ir", "Ir", "Ir", "Ir", "Ir", "Ir", "Ir", "Ir", "Ir", "Ir", "Ir", "Ir", "Ir", "Ir", "Ir", "Ir", "Ir", "Ir", "Ir", "Ir", "Ir", "Ir", "Ir", "Ir", "Ir", "Ir", "Ir", "Ir", "Ir", "Ir", "Ir", "Ir", "Ir", "Ir", "Ir", "Ir", "Ir", "Ir", "Ir", "Ir", "Ir", "Ir", "Ir", "Ir", "Ir", "Ir", "Ir", "Ir", "Ir", "Ir", "Ir", "Ir", "Ir", "Ir", "Ir", "Ir", "Ir", "Ir", "Ir", "Ir", "Ir", "Ir", "Ir", "Ir", "Ir", "Ir"], "cell": [[11.5329, 0.0, 0.0], [0.0, 11.5329, 0.0], [0.0, 0.0, 11.5329]], "positions": [[0.001142, 0.002503, 0.005775], [0.001142, 1.944907, 1.948179], [1.943546, 0.002503, 1.948179], [1.943546, 1.944907, 0.005775], [0.001142, 0.002503, 3.840696], [0.001142, 1.922595, 5.772225], [1.921234, 0.002503, 5.772225], [1.925132, 1.926494, 3.851152], [0.001142, 0.002503, 7.703754], [0.001142, 1.944907, 9.596271], [1.943546, 0.002503, 9.596271], [1.925132, 1.926494, 7.693298], [0.001142, 3.837424, 0.005775], [0.001142, 5.768953, 1.925867], [1.925132, 3.84788, 1.929766], [1.921234, 5.768953, 0.005775], [0.001142, 3.87317, 3.876442], [0.001142, 5.768953, 5.772225], [1.928838, 3.845728, 5.772225], [1.928838, 5.768953, 3.849], [0.001142, 3.87317, 7.668008], [0.001142, 5.768953, 9.618583], [1.925132, 3.84788, 9.614684], [1.928838, 5.768953, 7.69545], [0.001142, 7.700482, 0.005775], [0.001142, 9.592999, 1.948179], [1.925132, 7.690026, 1.929766], [1.943546, 9.592999, 0.005775], [0.001142, 7.664736, 3.876442], [0.001142, 9.615311, 5.772225], [1.928838, 7.692178, 5.772225], [1.925132, 9.611412, 3.851152], [0.001142, 7.664736, 7.668008], [0.001142, 9.592999, 9.596271], [1.925132, 7.690026, 9.614684], [1.925132, 9.611412, 7.693298], [3.836062, 0.002503, 0.005775], [3.846519, 1.926494, 1.929766], [5.767592, 0.002503, 1.925867], [5.767592, 1.922595, 0.005775], [3.871808, 0.002503, 3.876442], [3.844367, 1.9302, 5.772225], [5.767592, 0.002503, 5.772225], [5.767592, 1.9302, 3.849], [3.871808, 0.002503, 7.668008], [3.846519, 1.926494, 9.614684], [5.767592, 0.002503, 9.618583], [5.767592, 1.9302, 7.69545], [3.871808, 3.87317, 0.005775], [3.844367, 5.768953, 1.933472], [5.767592, 3.845728, 1.933472], [5.767592, 5.768953, 0.005775], [3.844181, 3.845542, 3.848814], [3.848061, 5.768953, 5.772225], [5.767592, 3.849422, 5.772225], [5.767592, 5.768953, 3.852694], [3.844181, 3.845542, 7.695636], [3.844367, 5.768953, 9.610978], [5.767592, 3.845728, 9.610978], [5.767592, 5.768953, 7.691756], [3.871808, 7.664736, 0.005775], [3.846519, 9.611412, 1.929766], [5.767592, 7.692178, 1.933472], [5.767592, 9.615311, 0.005775], [3.844181, 7.692364, 3.848814], [3.844367, 9.607706, 5.772225], [5.767592, 7.688484, 5.772225], [5.767592, 9.607706, 3.849], [3.844181, 7.692364, 7.695636], [3.846519, 9.611412, 9.614684], [5.767592, 7.692178, 9.610978], [5.767592, 9.607706, 7.69545], [7.699121, 0.002503, 0.005775], [7.688665, 1.926494, 1.929766], [9.591638, 0.002503, 1.948179], [9.591638, 1.944907, 0.005775], [7.663375, 0.002503, 3.876442], [7.690817, 1.9302, 5.772225], [9.613949, 0.002503, 5.772225], [9.610051, 1.926494, 3.851152], [7.663375, 0.002503, 7.668008], [7.688665, 1.926494, 9.614684], [9.591638, 0.002503, 9.596271], [9.610051, 1.926494, 7.693298], [7.663375, 3.87317, 0.005775], [7.690817, 5.768953, 1.933472], [9.610051, 3.84788, 1.929766], [9.613949, 5.768953, 0.005775], [7.691003, 3.845542, 3.848814], [7.687122, 5.768953, 5.772225], [9.606345, 3.845728, 5.772225], [9.606345, 5.768953, 3.849], [7.691003, 3.845542, 7.695636], [7.690817, 5.768953, 9.610978], [9.610051, 3.84788, 9.614684], [9.606345, 5.768953, 7.69545], [7.663375, 7.664736, 0.005775], [7.688665, 9.611412, 1.929766], [9.610051, 7.690026, 1.929766], [9.591638, 9.592999, 0.005775], [7.691003, 7.692364, 3.848814], [7.690817, 9.607706, 5.772225], [9.606345, 7.692178, 5.772225], [9.610051, 9.611412, 3.851152], [7.691003, 7.692364, 7.695636], [7.688665, 9.611412, 9.614684], [9.610051, 7.690026, 9.614684], [9.610051, 9.611412, 7.693298]]}}, {"cell": "clean Σ5(210) tilt boundary", "k_mesh": [4, 4, 2], "energy_eV": -1051473.5005912539, "stress_GPa": [[4.3526, 0.0093, -0.1325], [0.0093, 4.9771, -0.5506], [-0.1325, -0.5506, -0.8542]], "total_site_moment_bohr_magnetons": 0.0, "start_made_by": "relaxation in the learned potential PET-OMat", "start_angstrom": {"symbols": ["Ir", "Ir", "Ir", "Ir", "Ir", "Ir", "Ir", "Ir", "Ir", "Ir", "Ir", "Ir", "Ir", "Ir", "Ir", "Ir", "Ir", "Ir", "Ir", "Ir", "Ir", "Ir", "Ir", "Ir", "Ir", "Ir", "Ir", "Ir", "Ir", "Ir", "Ir", "Ir", "Ir", "Ir", "Ir", "Ir", "Ir", "Ir", "Ir", "Ir", "Ir", "Ir", "Ir", "Ir", "Ir", "Ir", "Ir", "Ir", "Ir", "Ir", "Ir", "Ir", "Ir", "Ir", "Ir", "Ir", "Ir", "Ir", "Ir", "Ir", "Ir", "Ir", "Ir", "Ir", "Ir", "Ir", "Ir", "Ir", "Ir", "Ir", "Ir", "Ir", "Ir", "Ir", "Ir", "Ir", "Ir", "Ir", "Ir", "Ir", "Ir", "Ir", "Ir", "Ir", "Ir", "Ir", "Ir", "Ir"], "cell": [[7.6886, 0.0, 0.0], [0.0, 8.596116, 0.0], [1.890114, -0.787977, 19.69206]], "positions": [[5.745089, 3.503248, 15.555771], [5.747424, 0.955729, 16.19717], [3.823644, 2.66085, 17.117439], [3.823365, 0.11737, 18.029207], [5.74536, 1.806899, 18.804414], [9.588914, -0.77176, 19.70333], [1.931605, 1.735617, 0.910186], [3.853599, 3.425146, 1.685393], [3.85332, 0.881667, 2.597161], [1.929541, 2.586787, 3.51743], [1.931875, 0.039269, 4.158829], [3.830864, 1.742707, 14.346239], [5.760221, 3.463011, 13.145209], [1.914911, 0.926556, 12.472252], [3.837182, 2.613787, 11.614304], [3.838353, 0.076797, 10.681749], [1.916332, 1.771258, 9.8573], [3.838612, 3.46572, 9.032851], [3.839782, 0.92873, 8.100296], [5.762053, 2.61596, 7.242348], [1.916743, 0.079505, 6.569391], [3.8461, 1.79981, 5.368361], [7.667239, 7.801306, 15.555771], [7.669574, 5.253787, 16.19717], [5.745794, 6.958908, 17.117439], [5.745515, 4.415428, 18.029207], [7.66751, 6.104957, 18.804414], [3.822464, 3.526299, 19.70333], [3.853755, 6.033675, 0.910186], [5.775749, 7.723204, 1.685393], [5.77547, 5.179725, 2.597161], [3.851691, 6.884845, 3.51743], [3.854025, 4.337327, 4.158829], [5.753014, 6.040765, 14.346239], [7.682371, 7.761069, 13.145209], [3.837061, 5.224614, 12.472252], [5.759332, 6.911845, 11.614304], [5.760503, 4.374855, 10.681749], [3.838482, 6.069316, 9.8573], [5.760762, 7.763778, 9.032851], [5.761932, 5.226788, 8.100296], [7.684203, 6.914018, 7.242348], [3.838893, 4.377563, 6.569391], [5.76825, 6.097868, 5.368361], [1.900789, 3.503248, 15.555771], [1.903124, 0.955729, 16.19717], [7.667944, 2.66085, 17.117439], [7.667665, 0.11737, 18.029207], [1.90106, 1.806899, 18.804414], [5.744614, -0.77176, 19.70333], [5.775905, 1.735617, 0.910186], [7.697899, 3.425146, 1.685393], [7.69762, 0.881667, 2.597161], [5.773841, 2.586787, 3.51743], [5.776175, 0.039269, 4.158829], [7.675164, 1.742707, 14.346239], [1.915921, 3.463011, 13.145209], [5.759211, 0.926556, 12.472252], [7.681482, 2.613787, 11.614304], [7.682653, 0.076797, 10.681749], [5.760632, 1.771258, 9.8573], [7.682912, 3.46572, 9.032851], [7.684082, 0.92873, 8.100296], [1.917753, 2.61596, 7.242348], [5.761043, 0.079505, 6.569391], [7.6904, 1.79981, 5.368361], [3.822939, 7.801306, 15.555771], [3.825274, 5.253787, 16.19717], [1.901494, 6.958908, 17.117439], [1.901215, 4.415428, 18.029207], [3.82321, 6.104957, 18.804414], [7.666764, 3.526299, 19.70333], [7.698055, 6.033675, 0.910186], [1.931449, 7.723204, 1.685393], [1.93117, 5.179725, 2.597161], [7.695991, 6.884845, 3.51743], [7.698325, 4.337327, 4.158829], [1.908714, 6.040765, 14.346239], [3.838071, 7.761069, 13.145209], [7.681361, 5.224614, 12.472252], [1.915032, 6.911845, 11.614304], [1.916203, 4.374855, 10.681749], [7.682782, 6.069316, 9.8573], [1.916462, 7.763778, 9.032851], [1.917632, 5.226788, 8.100296], [3.839903, 6.914018, 7.242348], [7.683193, 4.377563, 6.569391], [1.92395, 6.097868, 5.368361]]}, "relaxed_by_dft_angstrom": {"symbols": ["Ir", "Ir", "Ir", "Ir", "Ir", "Ir", "Ir", "Ir", "Ir", "Ir", "Ir", "Ir", "Ir", "Ir", "Ir", "Ir", "Ir", "Ir", "Ir", "Ir", "Ir", "Ir", "Ir", "Ir", "Ir", "Ir", "Ir", "Ir", "Ir", "Ir", "Ir", "Ir", "Ir", "Ir", "Ir", "Ir", "Ir", "Ir", "Ir", "Ir", "Ir", "Ir", "Ir", "Ir", "Ir", "Ir", "Ir", "Ir", "Ir", "Ir", "Ir", "Ir", "Ir", "Ir", "Ir", "Ir", "Ir", "Ir", "Ir", "Ir", "Ir", "Ir", "Ir", "Ir", "Ir", "Ir", "Ir", "Ir", "Ir", "Ir", "Ir", "Ir", "Ir", "Ir", "Ir", "Ir", "Ir", "Ir", "Ir", "Ir", "Ir", "Ir", "Ir", "Ir", "Ir", "Ir", "Ir", "Ir"], "cell": [[7.6886, 0.0, 0.0], [0.0, 8.596116, 0.0], [1.890114, -0.787977, 19.69206]], "positions": [[5.74507, 3.507151, 15.552543], [5.747005, 0.956034, 16.211395], [3.823816, 2.675228, 17.130633], [3.823173, 0.119091, 18.03017], [5.745044, 1.812595, 18.803664], [9.588914, -0.771759, 19.70333], [1.93192, 1.729922, 0.910936], [3.853791, 3.423425, 1.68443], [3.853148, 0.867288, 2.583967], [1.929959, 2.586482, 3.503205], [1.931894, 0.035366, 4.162057], [3.831095, 1.735178, 14.336162], [5.760134, 3.450643, 13.148311], [1.9144, 0.919624, 12.457436], [3.837119, 2.622709, 11.604818], [3.838188, 0.066675, 10.683471], [1.916332, 1.771258, 9.8573], [3.838776, 3.475842, 9.031129], [3.839846, 0.919807, 8.109782], [5.762564, 2.622892, 7.257164], [1.91683, 0.091873, 6.566289], [3.84587, 1.807338, 5.378438], [7.66722, 7.805209, 15.552543], [7.669155, 5.254092, 16.211395], [5.745966, 6.973286, 17.130633], [5.745323, 4.417149, 18.03017], [7.667194, 6.110653, 18.803664], [3.822464, 3.526299, 19.70333], [3.85407, 6.02798, 0.910936], [5.775941, 7.721483, 1.68443], [5.775298, 5.165346, 2.583967], [3.852109, 6.88454, 3.503205], [3.854044, 4.333424, 4.162057], [5.753245, 6.033236, 14.336162], [7.682284, 7.748701, 13.148311], [3.83655, 5.217682, 12.457436], [5.759269, 6.920767, 11.604818], [5.760338, 4.364733, 10.683471], [3.838482, 6.069316, 9.8573], [5.760926, 7.7739, 9.031129], [5.761996, 5.217865, 8.109782], [7.684714, 6.92095, 7.257164], [3.83898, 4.389931, 6.566289], [5.76802, 6.105396, 5.378438], [1.90077, 3.507151, 15.552543], [1.902705, 0.956034, 16.211395], [7.668116, 2.675228, 17.130633], [7.667473, 0.119091, 18.03017], [1.900744, 1.812595, 18.803664], [5.744614, -0.771759, 19.70333], [5.77622, 1.729922, 0.910936], [7.698091, 3.423425, 1.68443], [7.697448, 0.867288, 2.583967], [5.774259, 2.586482, 3.503205], [5.776194, 0.035366, 4.162057], [7.675395, 1.735178, 14.336162], [1.915834, 3.450643, 13.148311], [5.7587, 0.919624, 12.457436], [7.681419, 2.622709, 11.604818], [7.682488, 0.066675, 10.683471], [5.760632, 1.771258, 9.8573], [7.683076, 3.475842, 9.031129], [7.684146, 0.919807, 8.109782], [1.918264, 2.622892, 7.257164], [5.76113, 0.091873, 6.566289], [7.69017, 1.807338, 5.378438], [3.82292, 7.805209, 15.552543], [3.824855, 5.254092, 16.211395], [1.901666, 6.973286, 17.130633], [1.901023, 4.417149, 18.03017], [3.822894, 6.110653, 18.803664], [7.666764, 3.526299, 19.70333], [7.69837, 6.02798, 0.910936], [1.931641, 7.721483, 1.68443], [1.930998, 5.165346, 2.583967], [7.696409, 6.88454, 3.503205], [7.698344, 4.333424, 4.162057], [1.908945, 6.033236, 14.336162], [3.837984, 7.748701, 13.148311], [7.68085, 5.217682, 12.457436], [1.914969, 6.920767, 11.604818], [1.916038, 4.364733, 10.683471], [7.682782, 6.069316, 9.8573], [1.916626, 7.7739, 9.031129], [1.917696, 5.217865, 8.109782], [3.840414, 6.92095, 7.257164], [7.68328, 4.389931, 6.566289], [1.92372, 6.105396, 5.378438]]}}, {"cell": "Σ5(210) tilt boundary with one Zr", "site": "in place of one Ir, 0.0 Å from site 3, 12 neighbours at 2.85–2.91 Å and the next at 3.84", "energy_from_the_grain_eV": -1.058, "k_mesh": [4, 4, 2], "energy_eV": -1043723.2140693308, "stress_GPa": [[3.0267, 0.0077, -0.1483], [0.0077, 3.7202, -0.3199], [-0.1483, -0.3199, -2.7939]], "total_site_moment_bohr_magnetons": 0.0, "start_made_by": "relaxation in the learned potential PET-OMat", "start_angstrom": {"symbols": ["Ir", "Ir", "Ir", "Ir", "Ir", "Ir", "Ir", "Ir", "Ir", "Ir", "Ir", "Ir", "Ir", "Ir", "Ir", "Ir", "Ir", "Ir", "Ir", "Ir", "Ir", "Ir", "Ir", "Ir", "Ir", "Ir", "Ir", "Ir", "Ir", "Ir", "Ir", "Ir", "Ir", "Ir", "Ir", "Ir", "Ir", "Ir", "Ir", "Ir", "Ir", "Ir", "Ir", "Ir", "Ir", "Ir", "Ir", "Ir", "Ir", "Ir", "Ir", "Ir", "Ir", "Ir", "Ir", "Ir", "Ir", "Ir", "Ir", "Ir", "Ir", "Ir", "Ir", "Ir", "Ir", "Ir", "Ir", "Ir", "Ir", "Ir", "Ir", "Ir", "Ir", "Ir", "Ir", "Ir", "Ir", "Ir", "Ir", "Ir", "Ir", "Ir", "Ir", "Ir", "Ir", "Ir", "Ir", "Zr"], "cell": [[7.6886, 0.0, 0.0], [0.0, 8.596116, 0.0], [1.890114, -0.787977, 19.69206]], "positions": [[5.745597, 3.510972, 15.554546], [5.752291, 0.958563, 16.21158], [3.824992, 2.673354, 17.12652], [3.824741, 0.120277, 18.033235], [5.748771, 1.815763, 18.7967], [9.591531, -0.764852, 19.698816], [1.933115, 1.739981, 0.907889], [3.851525, 3.432941, 1.675006], [3.855927, 0.878124, 2.585779], [1.931631, 2.648393, 3.487214], [1.932521, 0.06943, 4.153149], [3.830626, 1.741226, 14.355493], [5.759154, 3.446573, 13.158044], [1.914019, 0.913176, 12.466073], [3.837691, 2.616872, 11.625778], [3.834591, 0.065633, 10.698704], [1.915062, 1.772392, 9.872437], [3.835137, 3.476064, 9.054912], [3.836392, 0.919888, 8.119446], [5.761604, 2.587166, 7.301775], [1.915198, 0.103371, 6.580089], [3.832583, 1.821842, 5.385048], [7.668775, 7.806785, 15.554628], [7.671289, 5.256028, 16.208249], [5.745382, 6.976542, 17.127556], [5.748507, 4.42233, 18.021247], [7.668304, 6.113781, 18.789191], [3.823541, 3.516864, 19.66619], [3.849048, 6.032435, 0.890997], [5.777182, 7.751336, 1.637244], [5.776078, 5.182205, 2.562364], [3.867186, 6.904676, 3.4463], [3.892323, 4.340627, 4.154713], [5.750959, 6.038012, 14.350723], [7.684461, 7.747673, 13.157472], [3.836888, 5.213431, 12.486349], [5.757931, 6.9123, 11.634596], [5.759359, 4.364842, 10.699444], [3.833198, 6.062511, 9.891318], [5.75998, 7.793102, 9.086636], [5.761075, 5.225645, 8.143667], [7.672903, 6.930944, 7.325975], [3.877192, 4.378583, 6.583884], [5.766976, 6.084716, 5.377999], [1.902577, 3.508959, 15.554244], [1.900163, 0.95815, 16.211157], [7.669468, 2.679613, 17.129047], [7.668704, 0.124445, 18.021274], [1.899441, 1.81577, 18.796366], [5.744024, -0.764953, 19.699352], [5.777585, 1.742607, 0.891946], [7.702823, 3.433361, 1.67409], [7.697397, 0.87904, 2.585628], [5.774776, 2.558056, 3.472989], [5.77742, 0.025517, 4.165411], [7.674192, 1.737417, 14.341537], [1.913278, 3.443094, 13.159475], [5.7565, 0.914294, 12.485706], [7.678416, 2.615943, 11.625041], [7.683439, 0.065673, 10.698029], [5.759242, 1.771042, 9.891197], [7.68419, 3.47627, 9.053792], [7.685148, 0.920018, 8.11844], [1.916893, 2.670184, 7.287297], [5.759042, 0.071367, 6.573895], [7.701578, 1.820532, 5.383192], [3.823681, 7.812201, 15.557503], [3.825419, 5.258578, 16.213223], [1.904762, 6.97661, 17.128364], [1.900524, 4.423254, 18.022277], [3.824291, 6.114464, 18.804117], [7.667524, 3.536004, 19.700093], [7.705205, 6.032397, 0.890871], [1.932594, 7.72385, 1.697143], [1.93207, 5.158754, 2.587614], [7.683905, 6.905372, 3.444752], [7.659109, 4.338759, 4.154333], [1.909532, 6.03809, 14.3454], [3.832438, 7.747136, 13.158895], [7.677968, 5.213941, 12.485935], [1.914158, 6.916515, 11.617754], [1.91435, 4.34902, 10.727826], [7.685578, 6.06305, 9.8909], [1.915418, 7.766005, 9.033329], [1.916731, 5.198856, 8.122263], [3.849152, 6.931453, 7.326668], [7.643253, 4.379871, 6.583222], [1.923672, 6.092832, 5.379215]]}, "relaxed_by_dft_angstrom": {"symbols": ["Ir", "Ir", "Ir", "Ir", "Ir", "Ir", "Ir", "Ir", "Ir", "Ir", "Ir", "Ir", "Ir", "Ir", "Ir", "Ir", "Ir", "Ir", "Ir", "Ir", "Ir", "Ir", "Ir", "Ir", "Ir", "Ir", "Ir", "Ir", "Ir", "Ir", "Ir", "Ir", "Ir", "Ir", "Ir", "Ir", "Ir", "Ir", "Ir", "Ir", "Ir", "Ir", "Ir", "Ir", "Ir", "Ir", "Ir", "Ir", "Ir", "Ir", "Ir", "Ir", "Ir", "Ir", "Ir", "Ir", "Ir", "Ir", "Ir", "Ir", "Ir", "Ir", "Ir", "Ir", "Ir", "Ir", "Ir", "Ir", "Ir", "Ir", "Ir", "Ir", "Ir", "Ir", "Ir", "Ir", "Ir", "Ir", "Ir", "Ir", "Ir", "Ir", "Ir", "Ir", "Ir", "Ir", "Ir", "Zr"], "cell": [[7.6886, 0.0, 0.0], [0.0, 8.596116, 0.0], [1.890114, -0.787977, 19.69206]], "positions": [[5.744021, 3.509536, 15.555084], [5.752332, 0.958055, 16.212016], [3.823114, 2.671864, 17.123471], [3.822663, 0.120679, 18.033188], [5.746762, 1.818338, 18.79778], [9.592068, -0.761686, 19.701103], [1.931387, 1.744533, 0.905356], [3.848087, 3.436442, 1.677535], [3.855025, 0.883581, 2.582411], [1.92905, 2.651345, 3.488369], [1.930863, 0.081725, 4.154106], [3.832719, 1.738512, 14.356778], [5.761593, 3.446855, 13.157891], [1.915347, 0.913855, 12.467576], [3.838571, 2.617119, 11.625546], [3.833443, 0.06402, 10.698755], [1.917094, 1.769938, 9.876094], [3.836016, 3.470966, 9.053795], [3.83847, 0.919122, 8.120915], [5.763083, 2.588444, 7.302873], [1.917461, 0.099601, 6.576585], [3.834634, 1.816763, 5.383683], [7.667677, 7.803975, 15.556147], [7.66916, 5.255173, 16.208122], [5.742945, 6.977182, 17.131198], [5.746783, 4.422788, 18.021848], [7.665946, 6.11417, 18.792682], [3.822495, 3.522361, 19.666114], [3.846261, 6.034522, 0.892665], [5.775109, 7.753001, 1.63821], [5.774503, 5.191574, 2.566404], [3.867847, 6.914166, 3.447796], [3.893935, 4.334963, 4.155635], [5.752425, 6.03752, 14.345911], [7.685436, 7.74555, 13.156824], [3.838617, 5.211325, 12.483721], [5.759584, 6.911506, 11.628326], [5.761024, 4.363811, 10.696261], [3.83559, 6.060351, 9.887784], [5.761545, 7.787393, 9.083566], [5.762666, 5.228683, 8.139647], [7.675388, 6.932466, 7.320675], [3.88057, 4.360717, 6.584445], [5.768363, 6.089965, 5.380431], [1.900601, 3.503909, 15.555933], [1.896974, 0.956466, 16.211079], [7.667759, 2.681345, 17.130707], [7.667035, 0.126616, 18.021941], [1.897956, 1.81888, 18.797879], [5.740498, -0.761806, 19.701671], [5.775403, 1.744028, 0.890749], [7.702509, 3.436662, 1.676951], [7.69422, 0.883533, 2.582347], [5.773661, 2.563997, 3.473217], [5.775188, 0.035715, 4.165422], [7.674043, 1.734237, 14.346058], [1.915514, 3.447556, 13.160334], [5.758457, 0.911982, 12.487749], [7.680786, 2.616135, 11.624992], [7.687817, 0.064279, 10.69738], [5.760749, 1.767341, 9.889812], [7.686979, 3.470852, 9.053646], [7.686793, 0.919536, 8.120664], [1.918534, 2.665209, 7.282575], [5.761943, 0.07349, 6.573415], [7.701653, 1.816928, 5.384634], [3.822078, 7.810066, 15.558974], [3.824117, 5.257607, 16.211255], [1.904114, 6.977087, 17.132297], [1.898755, 4.424923, 18.024985], [3.823317, 6.11593, 18.807179], [7.665924, 3.538686, 19.704291], [7.705156, 6.034649, 0.892621], [1.930987, 7.724021, 1.700554], [1.930291, 5.166806, 2.608531], [7.679848, 6.914345, 3.44611], [7.654789, 4.333699, 4.155572], [1.910165, 6.03417, 14.347468], [3.835857, 7.745032, 13.159168], [7.679681, 5.211357, 12.484876], [1.915657, 6.916748, 11.615565], [1.916197, 4.34967, 10.726349], [7.686511, 6.060701, 9.88775], [1.917113, 7.757415, 9.032372], [1.917931, 5.202122, 8.103911], [3.850492, 6.932964, 7.322238], [7.644688, 4.36139, 6.584184], [1.924458, 6.086884, 5.365046]]}}, {"cell": "Σ5(210) tilt boundary with one Zr", "site": "in place of one Ir, 0.3 Å from site 4, 11 neighbours at 2.70–3.00 Å and the next at 3.41", "energy_from_the_grain_eV": -0.797, "k_mesh": [4, 4, 2], "energy_eV": -1043722.9802191223, "stress_GPa": [[2.7063, 0.0203, -0.1394], [0.0203, 3.1226, 0.005], [-0.1394, 0.005, -1.4303]], "total_site_moment_bohr_magnetons": 0.0, "start_made_by": "relaxation in the learned potential PET-OMat", "start_angstrom": {"symbols": ["Ir", "Ir", "Ir", "Ir", "Ir", "Ir", "Ir", "Ir", "Ir", "Ir", "Ir", "Ir", "Ir", "Ir", "Ir", "Ir", "Ir", "Ir", "Ir", "Ir", "Ir", "Ir", "Ir", "Ir", "Ir", "Ir", "Ir", "Ir", "Ir", "Ir", "Ir", "Ir", "Ir", "Ir", "Ir", "Ir", "Ir", "Ir", "Ir", "Ir", "Ir", "Ir", "Ir", "Ir", "Ir", "Zr", "Ir", "Ir", "Ir", "Ir", "Ir", "Ir", "Ir", "Ir", "Ir", "Ir", "Ir", "Ir", "Ir", "Ir", "Ir", "Ir", "Ir", "Ir", "Ir", "Ir", "Ir", "Ir", "Ir", "Ir", "Ir", "Ir", "Ir", "Ir", "Ir", "Ir", "Ir", "Ir", "Ir", "Ir", "Ir", "Ir", "Ir", "Ir", "Ir", "Ir", "Ir", "Ir"], "cell": [[7.6886, 0.0, 0.0], [0.0, 8.596116, 0.0], [1.890114, -0.787977, 19.69206]], "positions": [[5.74921, 3.444766, 15.567594], [5.74883, 0.90527, 16.227079], [3.810773, 2.614864, 17.129538], [3.822267, 0.049364, 18.028018], [5.749091, 1.748835, 18.804099], [9.592235, -0.830116, 19.698238], [1.934348, 1.670568, 0.912341], [3.857811, 3.361795, 1.687388], [3.85718, 0.820282, 2.603875], [1.936649, 2.539717, 3.517681], [1.933312, -0.02285, 4.172982], [3.943075, 1.801612, 14.300799], [5.755066, 3.562958, 13.134666], [1.910621, 0.997706, 12.515418], [3.828015, 2.698439, 11.604008], [3.824515, 0.143171, 10.68478], [1.912144, 1.85031, 9.862835], [3.837493, 3.552214, 9.028445], [3.83604, 0.989731, 8.110849], [5.759577, 2.687376, 7.259639], [1.911657, 0.168148, 6.57228], [3.841324, 1.822385, 5.418861], [7.566439, 7.675431, 15.566957], [7.659001, 5.192827, 16.241313], [5.74948, 6.918081, 17.226884], [5.749159, 4.370368, 18.046212], [7.688402, 6.033362, 18.826549], [3.823703, 3.455884, 19.715521], [3.858244, 5.96315, 0.929493], [5.777901, 7.664104, 1.691222], [5.775773, 5.111817, 2.598607], [3.855562, 6.838604, 3.518896], [3.858778, 4.270399, 4.17431], [5.751838, 5.971699, 14.307271], [7.684666, 7.852446, 13.167841], [3.824524, 5.29558, 12.455272], [5.755637, 6.992602, 11.616413], [5.75605, 4.44404, 10.675693], [3.834594, 6.146445, 9.866363], [5.756652, 7.852849, 9.0376], [5.758103, 5.290339, 8.107209], [7.679727, 6.985377, 7.263921], [3.83233, 4.468007, 6.571766], [5.764082, 6.11928, 5.41165], [1.904465, 3.52523, 15.558059], [1.907016, 0.855869, 15.937316], [7.687758, 2.61372, 17.12858], [7.675105, 0.048755, 18.028485], [1.904477, 1.736101, 18.791593], [5.747809, -0.835262, 19.749131], [5.781933, 1.670717, 0.912419], [7.70176, 3.367464, 1.713082], [7.701485, 0.814989, 2.585135], [5.775456, 2.539731, 3.518005], [5.784505, -0.022066, 4.173463], [7.561548, 1.80183, 14.30243], [1.911685, 3.5447, 13.166597], [5.754783, 0.981508, 12.422823], [7.68301, 2.69847, 11.604664], [7.687861, 0.143385, 10.684455], [5.756227, 1.846113, 9.861683], [7.676166, 3.551146, 9.029707], [7.67952, 0.989637, 8.111249], [1.913394, 2.686341, 7.265987], [5.756229, 0.166648, 6.573017], [7.686822, 1.817975, 5.410568], [3.932788, 7.673546, 15.567158], [3.840892, 5.191613, 16.241238], [1.905638, 6.904023, 17.122566], [1.903909, 4.316443, 18.053035], [3.809399, 6.033147, 18.826114], [7.67238, 3.45583, 19.715519], [7.702332, 5.961906, 0.936208], [1.937468, 7.663935, 1.690899], [1.93856, 5.111286, 2.597951], [7.700645, 6.8398, 3.51091], [7.703374, 4.272027, 4.171557], [1.90704, 6.140322, 14.340765], [3.826181, 7.852214, 13.167954], [7.685392, 5.295528, 12.455067], [1.911132, 7.003141, 11.606299], [1.912175, 4.441583, 10.683851], [7.678053, 6.146245, 9.866182], [1.912685, 7.84969, 9.030173], [1.91312, 5.286356, 8.115398], [3.837459, 6.98534, 7.264072], [7.67996, 4.469533, 6.570016], [1.91937, 6.120187, 5.41598]]}, "relaxed_by_dft_angstrom": {"symbols": ["Ir", "Ir", "Ir", "Ir", "Ir", "Ir", "Ir", "Ir", "Ir", "Ir", "Ir", "Ir", "Ir", "Ir", "Ir", "Ir", "Ir", "Ir", "Ir", "Ir", "Ir", "Ir", "Ir", "Ir", "Ir", "Ir", "Ir", "Ir", "Ir", "Ir", "Ir", "Ir", "Ir", "Ir", "Ir", "Ir", "Ir", "Ir", "Ir", "Ir", "Ir", "Ir", "Ir", "Ir", "Ir", "Zr", "Ir", "Ir", "Ir", "Ir", "Ir", "Ir", "Ir", "Ir", "Ir", "Ir", "Ir", "Ir", "Ir", "Ir", "Ir", "Ir", "Ir", "Ir", "Ir", "Ir", "Ir", "Ir", "Ir", "Ir", "Ir", "Ir", "Ir", "Ir", "Ir", "Ir", "Ir", "Ir", "Ir", "Ir", "Ir", "Ir", "Ir", "Ir", "Ir", "Ir", "Ir", "Ir"], "cell": [[7.6886, 0.0, 0.0], [0.0, 8.596116, 0.0], [1.890114, -0.787977, 19.69206]], "positions": [[5.748796, 3.433832, 15.573761], [5.748523, 0.893604, 16.226671], [3.811366, 2.599278, 17.124095], [3.821672, 0.037595, 18.025607], [5.747159, 1.738745, 18.805505], [9.591001, -0.837201, 19.697753], [1.931461, 1.661074, 0.905762], [3.856011, 3.349765, 1.681346], [3.854893, 0.816542, 2.602541], [1.935104, 2.534557, 3.517651], [1.93289, -0.031545, 4.174573], [3.954101, 1.811007, 14.308783], [5.756894, 3.575534, 13.131704], [1.912209, 1.008325, 12.507646], [3.832527, 2.710222, 11.604892], [3.828677, 0.155333, 10.682413], [1.914347, 1.86405, 9.86359], [3.838048, 3.562974, 9.02665], [3.83938, 1.00165, 8.104865], [5.760489, 2.696253, 7.259247], [1.912791, 0.181038, 6.572562], [3.843604, 1.825987, 5.424212], [7.568554, 7.656064, 15.566382], [7.654596, 5.180917, 16.237617], [5.748113, 6.907401, 17.224109], [5.747874, 4.365743, 18.04383], [7.686856, 6.02082, 18.823315], [3.822804, 3.448023, 19.717621], [3.856376, 5.95156, 0.930363], [5.777756, 7.654914, 1.68958], [5.775859, 5.107332, 2.600657], [3.853011, 6.833483, 3.522917], [3.857191, 4.262308, 4.175489], [5.752903, 5.972748, 14.316601], [7.687376, 7.858681, 13.166887], [3.822814, 5.302744, 12.456064], [5.756721, 7.000755, 11.621017], [5.75771, 4.459315, 10.671703], [3.836012, 6.157089, 9.866015], [5.757987, 7.862013, 9.034252], [5.759982, 5.302338, 8.10315], [7.682758, 6.99535, 7.263757], [3.836318, 4.475326, 6.571504], [5.764683, 6.125812, 5.415906], [1.903331, 3.529062, 15.558048], [1.905859, 0.852494, 15.914337], [7.684936, 2.598654, 17.123813], [7.673058, 0.037819, 18.025567], [1.903255, 1.72309, 18.787246], [5.746555, -0.850128, 19.750159], [5.781152, 1.660529, 0.905226], [7.69967, 3.358282, 1.716376], [7.699945, 0.809863, 2.585267], [5.772063, 2.534454, 3.517708], [5.780889, -0.030141, 4.174285], [7.550115, 1.810679, 14.311545], [1.913224, 3.558139, 13.166387], [5.756272, 0.990912, 12.436307], [7.681071, 2.709871, 11.604979], [7.686944, 0.155977, 10.682437], [5.757347, 1.855665, 9.863776], [7.679001, 3.561573, 9.028574], [7.679969, 1.002213, 8.10814], [1.915547, 2.694504, 7.265705], [5.760773, 0.175091, 6.572771], [7.68653, 1.825159, 5.423631], [3.928621, 7.654959, 15.56653], [3.842678, 5.180487, 16.236932], [1.903719, 6.89533, 17.134446], [1.903221, 4.297116, 18.052262], [3.808198, 6.020832, 18.823379], [7.670428, 3.447804, 19.717773], [7.700431, 5.95063, 0.932764], [1.933927, 7.654706, 1.689656], [1.934791, 5.10719, 2.600828], [7.698014, 6.832758, 3.512933], [7.701046, 4.259751, 4.175828], [1.908226, 6.139458, 14.361862], [3.827442, 7.858559, 13.16671], [7.690208, 5.303238, 12.456415], [1.912555, 7.018913, 11.600236], [1.913884, 4.453403, 10.682266], [7.67981, 6.156489, 9.866637], [1.914659, 7.861359, 9.030644], [1.915082, 5.299598, 8.108566], [3.837608, 6.992971, 7.262831], [7.681571, 4.480495, 6.57036], [1.921023, 6.126772, 5.423026]]}}, {"cell": "clean Σ9(221) tilt boundary", "k_mesh": [4, 4, 2], "energy_eV": -1147066.0286513057, "stress_GPa": [[1.8334, -0.0, -0.0], [-0.0, 0.2645, -0.0], [-0.0, -0.0, -0.5815]], "total_site_moment_bohr_magnetons": 0.0, "start_made_by": "relaxation in the learned potential PET-OMat", "start_angstrom": {"symbols": ["Ir", "Ir", "Ir", "Ir", "Ir", "Ir", "Ir", "Ir", "Ir", "Ir", "Ir", "Ir", "Ir", "Ir", "Ir", "Ir", "Ir", "Ir", "Ir", "Ir", "Ir", "Ir", "Ir", "Ir", "Ir", "Ir", "Ir", "Ir", "Ir", "Ir", "Ir", "Ir", "Ir", "Ir", "Ir", "Ir", "Ir", "Ir", "Ir", "Ir", "Ir", "Ir", "Ir", "Ir", "Ir", "Ir", "Ir", "Ir", "Ir", "Ir", "Ir", "Ir", "Ir", "Ir", "Ir", "Ir", "Ir", "Ir", "Ir", "Ir", "Ir", "Ir", "Ir", "Ir", "Ir", "Ir", "Ir", "Ir", "Ir", "Ir", "Ir", "Ir", "Ir", "Ir", "Ir", "Ir", "Ir", "Ir", "Ir", "Ir", "Ir", "Ir", "Ir", "Ir", "Ir", "Ir", "Ir", "Ir", "Ir", "Ir", "Ir", "Ir", "Ir", "Ir", "Ir", "Ir"], "cell": [[8.154992, 0.0, -0.0], [-0.0, 8.154992, -0.0], [0.0, 0.0, 21.099792]], "positions": [[0.678684, 7.547526, 16.382604], [2.037849, 1.568102, 17.001145], [0.678684, 3.905621, 17.550378], [2.037849, 6.122814, 18.220064], [0.678684, 0.233562, 18.90288], [2.037849, 2.520916, 19.515899], [0.678684, 4.768518, 20.141892], [2.037849, 7.015633, 20.797578], [0.678684, 1.164961, 0.329285], [2.037849, 3.412075, 0.98497], [0.678684, 5.659678, 1.610963], [2.037849, 7.947032, 2.223982], [0.678684, 2.05778, 2.906798], [2.037849, 4.274973, 3.576485], [0.678684, 6.612492, 4.125717], [2.037849, 0.633068, 4.744258], [2.037849, 3.47003, 15.294155], [0.678684, 5.645598, 14.675613], [2.037849, 7.983117, 14.126381], [0.678684, 2.045318, 13.456694], [2.037849, 4.311058, 12.773879], [0.678684, 6.598411, 12.160859], [2.037849, 0.691023, 11.534866], [0.678684, 2.938137, 10.879181], [2.037849, 5.242457, 10.247682], [0.678684, 7.489571, 9.591996], [2.037849, 1.582182, 8.966003], [0.678684, 3.869536, 8.352984], [2.037849, 6.135276, 7.670168], [0.678684, 0.197477, 7.000481], [2.037849, 2.534996, 6.451249], [0.678684, 4.710563, 5.832708], [3.397014, 7.547526, 16.382604], [4.75618, 1.568102, 17.001145], [3.397014, 3.905621, 17.550378], [4.75618, 6.122814, 18.220064], [3.397014, 0.233562, 18.90288], [4.75618, 2.520916, 19.515899], [3.397014, 4.768518, 20.141892], [4.75618, 7.015633, 20.797578], [3.397014, 1.164961, 0.329285], [4.75618, 3.412075, 0.98497], [3.397014, 5.659678, 1.610963], [4.75618, 7.947032, 2.223982], [3.397014, 2.05778, 2.906798], [4.75618, 4.274973, 3.576485], [3.397014, 6.612492, 4.125717], [4.75618, 0.633068, 4.744258], [4.75618, 3.47003, 15.294155], [3.397014, 5.645598, 14.675613], [4.75618, 7.983117, 14.126381], [3.397014, 2.045318, 13.456694], [4.75618, 4.311058, 12.773879], [3.397014, 6.598411, 12.160859], [4.75618, 0.691023, 11.534866], [3.397014, 2.938137, 10.879181], [4.75618, 5.242457, 10.247682], [3.397014, 7.489571, 9.591996], [4.75618, 1.582182, 8.966003], [3.397014, 3.869536, 8.352984], [4.75618, 6.135276, 7.670168], [3.397014, 0.197477, 7.000481], [4.75618, 2.534996, 6.451249], [3.397014, 4.710563, 5.832708], [6.115345, 7.547526, 16.382604], [7.47451, 1.568102, 17.001145], [6.115345, 3.905621, 17.550378], [7.47451, 6.122814, 18.220064], [6.115345, 0.233562, 18.90288], [7.47451, 2.520916, 19.515899], [6.115345, 4.768518, 20.141892], [7.47451, 7.015633, 20.797578], [6.115345, 1.164961, 0.329285], [7.47451, 3.412075, 0.98497], [6.115345, 5.659678, 1.610963], [7.47451, 7.947032, 2.223982], [6.115345, 2.05778, 2.906798], [7.47451, 4.274973, 3.576485], [6.115345, 6.612492, 4.125717], [7.47451, 0.633068, 4.744258], [7.47451, 3.47003, 15.294155], [6.115345, 5.645598, 14.675613], [7.47451, 7.983117, 14.126381], [6.115345, 2.045318, 13.456694], [7.47451, 4.311058, 12.773879], [6.115345, 6.598411, 12.160859], [7.47451, 0.691023, 11.534866], [6.115345, 2.938137, 10.879181], [7.47451, 5.242457, 10.247682], [6.115345, 7.489571, 9.591996], [7.47451, 1.582182, 8.966003], [6.115345, 3.869536, 8.352984], [7.47451, 6.135276, 7.670168], [6.115345, 0.197477, 7.000481], [7.47451, 2.534996, 6.451249], [6.115345, 4.710563, 5.832708]]}, "relaxed_by_dft_angstrom": {"symbols": ["Ir", "Ir", "Ir", "Ir", "Ir", "Ir", "Ir", "Ir", "Ir", "Ir", "Ir", "Ir", "Ir", "Ir", "Ir", "Ir", "Ir", "Ir", "Ir", "Ir", "Ir", "Ir", "Ir", "Ir", "Ir", "Ir", "Ir", "Ir", "Ir", "Ir", "Ir", "Ir", "Ir", "Ir", "Ir", "Ir", "Ir", "Ir", "Ir", "Ir", "Ir", "Ir", "Ir", "Ir", "Ir", "Ir", "Ir", "Ir", "Ir", "Ir", "Ir", "Ir", "Ir", "Ir", "Ir", "Ir", "Ir", "Ir", "Ir", "Ir", "Ir", "Ir", "Ir", "Ir", "Ir", "Ir", "Ir", "Ir", "Ir", "Ir", "Ir", "Ir", "Ir", "Ir", "Ir", "Ir", "Ir", "Ir", "Ir", "Ir", "Ir", "Ir", "Ir", "Ir", "Ir", "Ir", "Ir", "Ir", "Ir", "Ir", "Ir", "Ir", "Ir", "Ir", "Ir", "Ir"], "cell": [[8.154992, 0.0, 0.0], [0.0, 8.154992, 0.0], [0.0, 0.0, 21.099792]], "positions": [[0.678684, 7.545888, 16.38492], [2.037849, 1.570684, 17.001406], [0.678684, 3.912919, 17.555837], [2.037849, 6.133328, 18.237597], [0.678684, 0.245421, 18.905398], [2.037849, 2.519576, 19.513213], [0.678684, 4.77002, 20.144828], [2.037849, 7.016906, 20.796733], [0.678684, 1.163688, 0.330129], [2.037849, 3.410573, 0.982035], [0.678684, 5.661018, 1.613649], [2.037849, 7.935173, 2.221464], [0.678684, 2.047265, 2.889265], [2.037849, 4.267675, 3.571025], [0.678684, 6.609909, 4.125457], [2.037849, 0.634706, 4.741943], [2.037849, 3.468392, 15.291839], [0.678684, 5.64818, 14.675353], [2.037849, 7.990415, 14.120921], [0.678684, 2.055832, 13.439161], [2.037849, 4.322917, 12.77136], [0.678684, 6.597072, 12.163545], [2.037849, 0.692524, 11.531931], [0.678684, 2.93941, 10.880025], [2.037849, 5.241184, 10.246837], [0.678684, 7.488069, 9.594932], [2.037849, 1.583522, 8.963317], [0.678684, 3.857677, 8.355502], [2.037849, 6.124761, 7.687701], [0.678684, 0.190179, 7.005941], [2.037849, 2.532413, 6.45151], [0.678684, 4.712202, 5.835024], [3.397014, 7.545888, 16.38492], [4.75618, 1.570684, 17.001406], [3.397014, 3.912919, 17.555837], [4.75618, 6.133328, 18.237597], [3.397014, 0.245421, 18.905398], [4.75618, 2.519576, 19.513213], [3.397014, 4.77002, 20.144828], [4.75618, 7.016906, 20.796733], [3.397014, 1.163688, 0.330129], [4.75618, 3.410573, 0.982035], [3.397014, 5.661018, 1.613649], [4.75618, 7.935173, 2.221464], [3.397014, 2.047265, 2.889265], [4.75618, 4.267675, 3.571025], [3.397014, 6.609909, 4.125457], [4.75618, 0.634706, 4.741943], [4.75618, 3.468392, 15.291839], [3.397014, 5.64818, 14.675353], [4.75618, 7.990415, 14.120921], [3.397014, 2.055832, 13.439161], [4.75618, 4.322917, 12.77136], [3.397014, 6.597072, 12.163545], [4.75618, 0.692524, 11.531931], [3.397014, 2.93941, 10.880025], [4.75618, 5.241184, 10.246837], [3.397014, 7.488069, 9.594932], [4.75618, 1.583522, 8.963317], [3.397014, 3.857677, 8.355502], [4.75618, 6.124761, 7.687701], [3.397014, 0.190179, 7.005941], [4.75618, 2.532413, 6.45151], [3.397014, 4.712202, 5.835024], [6.115345, 7.545888, 16.38492], [7.47451, 1.570684, 17.001406], [6.115345, 3.912919, 17.555837], [7.47451, 6.133328, 18.237597], [6.115345, 0.245421, 18.905398], [7.47451, 2.519576, 19.513213], [6.115345, 4.77002, 20.144828], [7.47451, 7.016906, 20.796733], [6.115345, 1.163688, 0.330129], [7.47451, 3.410573, 0.982035], [6.115345, 5.661018, 1.613649], [7.47451, 7.935173, 2.221464], [6.115345, 2.047265, 2.889265], [7.47451, 4.267675, 3.571025], [6.115345, 6.609909, 4.125457], [7.47451, 0.634706, 4.741943], [7.47451, 3.468392, 15.291839], [6.115345, 5.64818, 14.675353], [7.47451, 7.990415, 14.120921], [6.115345, 2.055832, 13.439161], [7.47451, 4.322917, 12.77136], [6.115345, 6.597072, 12.163545], [7.47451, 0.692524, 11.531931], [6.115345, 2.93941, 10.880025], [7.47451, 5.241184, 10.246837], [6.115345, 7.488069, 9.594932], [7.47451, 1.583522, 8.963317], [6.115345, 3.857677, 8.355502], [7.47451, 6.124761, 7.687701], [6.115345, 0.190179, 7.005941], [7.47451, 2.532413, 6.45151], [6.115345, 4.712202, 5.835024]]}}, {"cell": "Σ9(221) tilt boundary with one Zr", "site": "in place of one Ir, 0.4 Å from site 2, with like sites only 2.72 Å apart, 11 neighbours at 2.58–3.01 Å and the next at 3.51", "energy_from_the_grain_eV": -0.585, "k_mesh": [4, 4, 2], "energy_eV": -1139315.288762101, "stress_GPa": [[0.8, -0.0, -0.0], [-0.0, -1.403, -0.4436], [-0.0, -0.4436, -1.6726]], "total_site_moment_bohr_magnetons": 0.0, "start_made_by": "relaxation in the learned potential PET-OMat", "start_angstrom": {"symbols": ["Ir", "Ir", "Ir", "Ir", "Ir", "Ir", "Ir", "Ir", "Ir", "Ir", "Ir", "Ir", "Ir", "Ir", "Ir", "Ir", "Ir", "Ir", "Ir", "Ir", "Ir", "Ir", "Ir", "Ir", "Ir", "Ir", "Ir", "Ir", "Ir", "Ir", "Ir", "Ir", "Ir", "Ir", "Ir", "Ir", "Ir", "Ir", "Ir", "Ir", "Ir", "Ir", "Ir", "Ir", "Ir", "Ir", "Ir", "Ir", "Ir", "Ir", "Ir", "Ir", "Ir", "Ir", "Ir", "Ir", "Ir", "Ir", "Ir", "Ir", "Ir", "Ir", "Ir", "Ir", "Ir", "Ir", "Ir", "Ir", "Ir", "Ir", "Ir", "Ir", "Ir", "Ir", "Ir", "Ir", "Ir", "Ir", "Ir", "Ir", "Ir", "Zr", "Ir", "Ir", "Ir", "Ir", "Ir", "Ir", "Ir", "Ir", "Ir", "Ir", "Ir", "Ir", "Ir", "Ir"], "cell": [[8.154992, 0.0, 0.0], [0.0, 8.154992, 0.0], [0.0, 0.0, 21.099792]], "positions": [[0.663456, 7.589008, 16.370581], [2.038793, 1.589389, 17.031484], [0.683703, 3.963632, 17.533163], [2.038793, 6.171515, 18.235221], [0.685776, 0.262093, 18.926238], [2.038793, 2.558999, 19.518702], [0.673297, 4.811202, 20.139693], [2.038793, 7.038812, 20.81114], [0.683235, 1.192862, 0.342449], [2.038793, 3.44674, 0.979616], [0.679035, 5.688058, 1.62431], [2.038793, 7.959664, 2.227888], [0.681189, 2.075139, 2.894693], [2.038793, 4.29235, 3.56804], [0.680216, 6.628103, 4.141472], [2.038793, 0.655262, 4.739173], [2.038793, 3.427209, 15.27062], [0.689387, 5.622047, 14.665952], [2.038793, 7.949916, 14.108234], [0.693867, 2.038163, 13.39373], [2.038793, 4.279194, 12.757354], [0.673986, 6.563755, 12.170099], [2.038793, 0.648566, 11.510707], [0.683164, 2.908611, 10.85271], [2.038793, 5.217754, 10.243938], [0.67586, 7.462927, 9.586593], [2.038793, 1.57027, 8.968538], [0.677988, 3.846077, 8.347233], [2.038793, 6.109211, 7.685815], [0.682606, 0.171363, 6.997141], [2.038793, 2.522522, 6.460178], [0.681049, 4.700037, 5.830155], [3.41413, 7.589008, 16.370581], [4.729111, 1.632949, 17.112294], [3.393883, 3.963632, 17.533163], [4.768256, 6.172527, 18.207092], [3.39181, 0.262093, 18.926238], [4.751616, 2.560439, 19.553517], [3.404289, 4.811202, 20.139693], [4.756939, 7.042248, 20.80817], [3.394351, 1.192862, 0.342449], [4.755734, 3.446211, 0.995048], [3.398551, 5.688058, 1.62431], [4.756968, 7.958616, 2.229743], [3.396397, 2.075139, 2.894693], [4.757258, 4.292354, 3.576091], [3.39737, 6.628103, 4.141472], [4.758061, 0.653859, 4.741239], [4.70106, 3.336171, 15.272236], [3.388199, 5.622047, 14.665952], [4.748025, 7.965241, 14.097225], [3.383718, 2.038163, 13.39373], [4.773196, 4.316764, 12.775795], [3.4036, 6.563755, 12.170099], [4.758877, 0.661273, 11.523456], [3.394422, 2.908611, 10.85271], [4.761911, 5.224396, 10.249317], [3.401725, 7.462927, 9.586593], [4.759608, 1.565111, 8.953592], [3.399598, 3.846077, 8.347233], [4.755521, 6.10477, 7.686158], [3.39498, 0.171363, 6.997141], [4.758704, 2.527465, 6.454723], [3.396537, 4.700037, 5.830155], [6.116289, 7.756401, 16.393527], [7.503467, 1.632949, 17.112294], [6.116289, 3.936639, 17.521004], [7.464322, 6.172527, 18.207092], [6.116289, 0.28005, 18.952078], [7.480962, 2.560439, 19.553517], [6.116289, 4.805074, 20.137892], [7.475639, 7.042248, 20.80817], [6.116289, 1.198679, 0.353938], [7.476844, 3.446211, 0.995048], [6.116289, 5.687655, 1.61987], [7.47561, 7.958616, 2.229743], [6.116289, 2.074996, 2.899284], [7.47532, 4.292354, 3.576091], [6.116289, 6.626248, 4.138795], [7.474517, 0.653859, 4.741239], [7.531518, 3.336171, 15.272236], [6.116289, 5.567237, 15.034376], [7.484553, 7.965241, 14.097225], [6.116289, 2.035485, 13.428412], [7.459382, 4.316764, 12.775795], [6.116289, 6.5619, 12.198793], [7.473701, 0.661273, 11.523456], [6.116289, 2.918849, 10.890986], [7.470667, 5.224396, 10.249317], [6.116289, 7.476259, 9.568956], [7.47297, 1.565111, 8.953592], [6.116289, 3.842218, 8.360438], [7.477057, 6.10477, 7.686158], [6.116289, 0.168993, 7.004779], [7.473874, 2.527465, 6.454723], [6.116289, 4.701523, 5.834577]]}, "relaxed_by_dft_angstrom": {"symbols": ["Ir", "Ir", "Ir", "Ir", "Ir", "Ir", "Ir", "Ir", "Ir", "Ir", "Ir", "Ir", "Ir", "Ir", "Ir", "Ir", "Ir", "Ir", "Ir", "Ir", "Ir", "Ir", "Ir", "Ir", "Ir", "Ir", "Ir", "Ir", "Ir", "Ir", "Ir", "Ir", "Ir", "Ir", "Ir", "Ir", "Ir", "Ir", "Ir", "Ir", "Ir", "Ir", "Ir", "Ir", "Ir", "Ir", "Ir", "Ir", "Ir", "Ir", "Ir", "Ir", "Ir", "Ir", "Ir", "Ir", "Ir", "Ir", "Ir", "Ir", "Ir", "Ir", "Ir", "Ir", "Ir", "Ir", "Ir", "Ir", "Ir", "Ir", "Ir", "Ir", "Ir", "Ir", "Ir", "Ir", "Ir", "Ir", "Ir", "Ir", "Ir", "Zr", "Ir", "Ir", "Ir", "Ir", "Ir", "Ir", "Ir", "Ir", "Ir", "Ir", "Ir", "Ir", "Ir", "Ir"], "cell": [[8.154992, 0.0, 0.0], [0.0, 8.154992, 0.0], [0.0, 0.0, 21.099792]], "positions": [[0.662705, 7.586453, 16.373297], [2.038793, 1.584042, 17.023195], [0.687335, 3.953785, 17.544769], [2.038793, 6.166105, 18.239729], [0.685319, 0.264971, 18.924818], [2.038793, 2.55819, 19.518718], [0.673097, 4.806056, 20.145688], [2.038793, 7.035829, 20.808661], [0.684108, 1.190103, 0.342564], [2.038793, 3.441613, 0.984579], [0.680328, 5.686314, 1.624717], [2.038793, 7.961779, 2.227074], [0.679784, 2.076343, 2.89767], [2.038793, 4.294812, 3.568879], [0.680282, 6.629051, 4.140484], [2.038793, 0.655125, 4.738327], [2.038793, 3.433893, 15.271087], [0.697867, 5.63433, 14.653864], [2.038793, 7.955933, 14.110047], [0.693808, 2.042811, 13.392291], [2.038793, 4.282339, 12.751625], [0.67092, 6.566558, 12.166653], [2.038793, 0.64953, 11.514117], [0.687035, 2.909976, 10.849698], [2.038793, 5.221599, 10.238131], [0.673108, 7.466666, 9.5873], [2.038793, 1.567669, 8.961408], [0.678084, 3.84888, 8.346001], [2.038793, 6.111805, 7.685184], [0.684443, 0.171749, 6.993673], [2.038793, 2.526328, 6.454661], [0.68006, 4.703231, 5.829211], [3.414881, 7.586453, 16.373297], [4.736873, 1.626349, 17.10246], [3.390251, 3.953785, 17.544769], [4.766861, 6.167523, 18.210564], [3.392267, 0.264971, 18.924818], [4.753264, 2.556963, 19.553973], [3.404489, 4.806056, 20.145688], [4.757283, 7.041285, 20.806137], [3.393478, 1.190103, 0.342564], [4.756007, 3.443437, 0.996775], [3.397258, 5.686314, 1.624717], [4.756308, 7.960666, 2.231777], [3.397802, 2.076343, 2.89767], [4.758182, 4.295446, 3.573754], [3.397304, 6.629051, 4.140484], [4.756637, 0.652816, 4.743291], [4.691696, 3.330577, 15.277916], [3.379719, 5.63433, 14.653864], [4.747847, 7.96999, 14.101626], [3.383778, 2.042811, 13.392291], [4.772531, 4.311191, 12.775152], [3.406666, 6.566558, 12.166653], [4.756768, 0.668901, 11.523108], [3.390551, 2.909976, 10.849698], [4.764115, 5.225644, 10.249355], [3.404478, 7.466666, 9.5873], [4.760642, 1.567119, 8.951522], [3.399502, 3.84888, 8.346001], [4.754327, 6.109216, 7.682459], [3.393143, 0.171749, 6.993673], [4.759622, 2.530368, 6.45477], [3.397526, 4.703231, 5.829211], [6.116289, 7.724438, 16.406044], [7.495705, 1.626349, 17.10246], [6.116289, 3.937014, 17.519362], [7.465717, 6.167523, 18.210564], [6.116289, 0.279823, 18.957171], [7.479314, 2.556963, 19.553973], [6.116289, 4.798733, 20.140239], [7.475295, 7.041285, 20.806137], [6.116289, 1.196394, 0.356102], [7.476571, 3.443437, 0.996775], [6.116289, 5.686481, 1.619248], [7.47627, 7.960666, 2.231777], [6.116289, 2.074685, 2.905886], [7.474396, 4.295446, 3.573754], [6.116289, 6.625745, 4.135592], [7.475941, 0.652816, 4.743291], [7.540882, 3.330577, 15.277916], [6.116289, 5.547774, 15.030181], [7.484731, 7.96999, 14.101626], [6.116289, 2.034963, 13.438124], [7.460047, 4.311191, 12.775152], [6.116289, 6.575367, 12.199296], [7.47581, 0.668901, 11.523108], [6.116289, 2.922009, 10.889351], [7.468463, 5.225644, 10.249355], [6.116289, 7.484442, 9.569257], [7.471936, 1.567119, 8.951522], [6.116289, 3.846199, 8.360984], [7.478251, 6.109216, 7.682459], [6.116289, 0.169298, 7.005523], [7.472956, 2.530368, 6.45477], [6.116289, 4.703025, 5.835713]]}}, {"cell": "Σ9(221) tilt boundary with one Zr", "site": "in place of one Ir, 0.1 Å from site 6, with like sites only 2.70 Å apart, 12 neighbours at 2.69–2.84 Å and the next at 3.74", "energy_from_the_grain_eV": -0.436, "k_mesh": [4, 4, 2], "energy_eV": -1139315.1404652884, "stress_GPa": [[0.4697, -0.0, -0.0], [-0.0, -1.0709, -0.468], [-0.0, -0.468, -1.6007]], "total_site_moment_bohr_magnetons": 0.0, "start_made_by": "relaxation in the learned potential PET-OMat", "start_angstrom": {"symbols": ["Ir", "Ir", "Ir", "Ir", "Ir", "Ir", "Ir", "Ir", "Ir", "Ir", "Zr", "Ir", "Ir", "Ir", "Ir", "Ir", "Ir", "Ir", "Ir", "Ir", "Ir", "Ir", "Ir", "Ir", "Ir", "Ir", "Ir", "Ir", "Ir", "Ir", "Ir", "Ir", "Ir", "Ir", "Ir", "Ir", "Ir", "Ir", "Ir", "Ir", "Ir", "Ir", "Ir", "Ir", "Ir", "Ir", "Ir", "Ir", "Ir", "Ir", "Ir", "Ir", "Ir", "Ir", "Ir", "Ir", "Ir", "Ir", "Ir", "Ir", "Ir", "Ir", "Ir", "Ir", "Ir", "Ir", "Ir", "Ir", "Ir", "Ir", "Ir", "Ir", "Ir", "Ir", "Ir", "Ir", "Ir", "Ir", "Ir", "Ir", "Ir", "Ir", "Ir", "Ir", "Ir", "Ir", "Ir", "Ir", "Ir", "Ir", "Ir", "Ir", "Ir", "Ir", "Ir", "Ir"], "cell": [[8.154992, 0.0, 0.0], [0.0, 8.154992, 0.0], [0.0, 0.0, 21.099792]], "positions": [[0.679628, 7.540976, 16.385643], [2.037754, 1.566838, 16.985462], [0.679628, 3.911731, 17.533006], [2.039491, 6.126487, 18.233884], [0.679628, 0.240131, 18.90087], [2.040622, 2.498918, 19.511394], [0.679628, 4.746568, 20.122158], [2.041734, 7.006651, 20.774432], [0.679628, 1.138368, 0.329777], [2.052261, 3.365126, 0.967757], [0.679628, 5.628825, 1.717239], [2.054761, 7.95349, 2.22339], [0.679628, 2.043206, 2.874532], [2.055442, 4.192665, 3.640094], [0.679628, 6.646602, 4.209748], [2.049762, 0.649011, 4.747315], [2.040014, 3.480077, 15.291537], [0.679628, 5.657409, 14.674404], [2.038263, 8.006171, 14.126111], [0.679628, 2.069951, 13.442508], [2.039046, 4.337702, 12.77346], [0.679628, 6.614473, 12.167827], [2.038569, 0.711521, 11.538707], [0.679628, 2.95798, 10.887144], [2.038316, 5.260306, 10.251702], [0.679628, 7.512242, 9.602755], [2.039326, 1.607732, 8.969753], [0.679628, 3.875717, 8.363458], [2.036312, 6.151709, 7.700554], [0.679628, 0.229293, 7.021766], [2.043005, 2.561436, 6.446371], [0.679628, 4.737251, 5.85699], [3.400659, 7.542123, 16.377277], [4.757124, 1.573056, 17.011999], [3.394577, 3.904725, 17.560403], [4.757124, 6.122529, 18.2367], [3.411274, 0.246487, 18.874926], [4.757124, 2.513752, 19.522049], [3.390575, 4.761244, 20.155174], [4.757124, 7.004148, 20.806449], [3.412687, 1.112344, 0.319042], [4.757124, 3.405094, 0.976286], [3.382246, 5.641248, 1.618476], [4.757124, 7.911113, 2.229558], [3.419456, 2.056169, 2.896093], [4.757124, 4.244402, 3.592586], [3.38666, 6.599314, 4.114164], [4.757124, 0.618514, 4.752416], [4.757124, 3.477638, 15.297377], [3.398437, 5.657346, 14.671598], [4.757124, 8.002431, 14.118641], [3.399039, 2.069733, 13.443855], [4.757124, 4.336734, 12.775018], [3.397368, 6.61385, 12.166417], [4.757124, 0.709995, 11.535182], [3.398113, 2.956964, 10.887269], [4.757124, 5.260386, 10.253668], [3.397357, 7.511398, 9.604295], [4.757124, 1.6072, 8.968473], [3.399013, 3.876223, 8.365568], [4.757124, 6.15476, 7.70267], [3.398227, 0.218845, 7.021412], [4.757124, 2.552003, 6.446435], [3.408886, 4.755167, 5.863523], [6.113588, 7.542123, 16.377277], [7.476493, 1.566838, 16.985462], [6.11967, 3.904725, 17.560403], [7.474757, 6.126487, 18.233884], [6.102974, 0.246487, 18.874926], [7.473626, 2.498918, 19.511394], [6.123673, 4.761244, 20.155174], [7.472513, 7.006651, 20.774432], [6.10156, 1.112344, 0.319042], [7.461986, 3.365126, 0.967757], [6.132001, 5.641248, 1.618476], [7.459487, 7.95349, 2.22339], [6.094792, 2.056169, 2.896093], [7.458805, 4.192665, 3.640094], [6.127587, 6.599314, 4.114164], [7.464485, 0.649011, 4.747315], [7.474234, 3.480077, 15.291537], [6.115811, 5.657346, 14.671598], [7.475984, 8.006171, 14.126111], [6.115209, 2.069733, 13.443855], [7.475202, 4.337702, 12.77346], [6.116879, 6.61385, 12.166417], [7.475678, 0.711521, 11.538707], [6.116135, 2.956964, 10.887269], [7.475932, 5.260306, 10.251702], [6.11689, 7.511398, 9.604295], [7.474921, 1.607732, 8.969753], [6.115235, 3.876223, 8.365568], [7.477935, 6.151709, 7.700554], [6.11602, 0.218845, 7.021412], [7.471242, 2.561436, 6.446371], [6.105362, 4.755167, 5.863523]]}, "relaxed_by_dft_angstrom": {"symbols": ["Ir", "Ir", "Ir", "Ir", "Ir", "Ir", "Ir", "Ir", "Ir", "Ir", "Zr", "Ir", "Ir", "Ir", "Ir", "Ir", "Ir", "Ir", "Ir", "Ir", "Ir", "Ir", "Ir", "Ir", "Ir", "Ir", "Ir", "Ir", "Ir", "Ir", "Ir", "Ir", "Ir", "Ir", "Ir", "Ir", "Ir", "Ir", "Ir", "Ir", "Ir", "Ir", "Ir", "Ir", "Ir", "Ir", "Ir", "Ir", "Ir", "Ir", "Ir", "Ir", "Ir", "Ir", "Ir", "Ir", "Ir", "Ir", "Ir", "Ir", "Ir", "Ir", "Ir", "Ir", "Ir", "Ir", "Ir", "Ir", "Ir", "Ir", "Ir", "Ir", "Ir", "Ir", "Ir", "Ir", "Ir", "Ir", "Ir", "Ir", "Ir", "Ir", "Ir", "Ir", "Ir", "Ir", "Ir", "Ir", "Ir", "Ir", "Ir", "Ir", "Ir", "Ir", "Ir", "Ir"], "cell": [[8.154992, 0.0, 0.0], [0.0, 8.154992, 0.0], [0.0, 0.0, 21.099792]], "positions": [[0.679628, 7.536705, 16.388962], [2.040255, 1.563909, 16.983553], [0.679628, 3.909196, 17.533217], [2.037853, 6.122019, 18.228981], [0.679628, 0.239978, 18.89949], [2.039238, 2.497044, 19.508732], [0.679628, 4.74408, 20.129876], [2.03451, 7.005706, 20.77709], [0.679628, 1.137038, 0.330385], [2.048292, 3.361089, 0.9652], [0.679628, 5.62274, 1.727391], [2.052152, 7.95583, 2.221894], [0.679628, 2.043291, 2.87718], [2.054206, 4.190238, 3.645366], [0.679628, 6.640164, 4.2182], [2.048474, 0.651278, 4.748263], [2.041873, 3.482352, 15.290965], [0.679628, 5.659488, 14.67184], [2.037192, 8.009763, 14.129647], [0.679628, 2.07318, 13.447225], [2.038222, 4.339271, 12.771409], [0.679628, 6.616445, 12.167084], [2.038458, 0.712712, 11.53917], [0.679628, 2.958388, 10.886109], [2.039246, 5.263681, 10.25208], [0.679628, 7.51601, 9.603041], [2.039498, 1.608264, 8.972839], [0.679628, 3.879386, 8.36524], [2.037191, 6.155645, 7.697217], [0.679628, 0.228158, 7.015531], [2.041016, 2.562046, 6.451493], [0.679628, 4.733911, 5.861041], [3.401467, 7.5363, 16.378086], [4.757124, 1.571993, 17.009203], [3.393342, 3.901858, 17.560821], [4.757124, 6.115799, 18.238796], [3.413727, 0.241695, 18.873909], [4.757124, 2.51387, 19.51753], [3.391059, 4.75903, 20.159184], [4.757124, 6.998509, 20.802228], [3.41528, 1.110059, 0.318973], [4.757124, 3.403286, 0.976036], [3.380608, 5.639465, 1.618272], [4.757124, 7.90726, 2.226233], [3.420805, 2.053431, 2.890858], [4.757124, 4.241318, 3.597838], [3.385715, 6.604062, 4.117094], [4.757124, 0.622438, 4.74731], [4.757124, 3.478915, 15.294828], [3.398429, 5.659048, 14.670596], [4.757124, 8.009127, 14.122554], [3.399107, 2.071323, 13.443555], [4.757124, 4.337786, 12.774466], [3.397367, 6.616689, 12.16645], [4.757124, 0.711797, 11.536631], [3.39836, 2.958168, 10.885351], [4.757124, 5.263139, 10.255011], [3.397546, 7.513858, 9.604237], [4.757124, 1.609378, 8.966984], [3.399106, 3.88392, 8.361566], [4.757124, 6.160768, 7.703566], [3.399402, 0.219195, 7.017442], [4.757124, 2.552285, 6.447444], [3.409192, 4.754395, 5.859554], [6.112781, 7.5363, 16.378086], [7.473993, 1.563909, 16.983553], [6.120905, 3.901858, 17.560821], [7.476394, 6.122019, 18.228981], [6.10052, 0.241695, 18.873909], [7.47501, 2.497044, 19.508732], [6.123188, 4.75903, 20.159184], [7.479738, 7.005706, 20.77709], [6.098967, 1.110059, 0.318973], [7.465956, 3.361089, 0.9652], [6.133639, 5.639465, 1.618272], [7.462096, 7.95583, 2.221894], [6.093443, 2.053431, 2.890858], [7.460042, 4.190238, 3.645366], [6.128532, 6.604062, 4.117094], [7.465773, 0.651278, 4.748263], [7.472374, 3.482352, 15.290965], [6.115819, 5.659048, 14.670596], [7.477056, 8.009763, 14.129647], [6.11514, 2.071323, 13.443555], [7.476026, 4.339271, 12.771409], [6.11688, 6.616689, 12.16645], [7.475789, 0.712712, 11.53917], [6.115888, 2.958168, 10.885351], [7.475002, 5.263681, 10.25208], [6.116702, 7.513858, 9.604237], [7.474749, 1.608264, 8.972839], [6.115141, 3.88392, 8.361566], [7.477056, 6.155645, 7.697217], [6.114846, 0.219195, 7.017442], [7.473232, 2.562046, 6.451493], [6.105056, 4.754395, 5.859554]]}}, {"cell": "Σ9(221) tilt boundary with one Zr", "site": "in place of one Ir, 0.2 Å from site 4, with like sites only 2.72 Å apart, 11 neighbours at 2.69–2.93 Å and the next at 3.61", "energy_from_the_grain_eV": -0.232, "k_mesh": [4, 4, 2], "energy_eV": -1139314.9397866991, "stress_GPa": [[0.1328, -0.0, -0.0], [-0.0, -1.7871, 0.0559], [-0.0, 0.0559, -1.3981]], "total_site_moment_bohr_magnetons": 0.0, "start_made_by": "relaxation in the learned potential PET-OMat", "start_angstrom": {"symbols": ["Ir", "Ir", "Ir", "Ir", "Ir", "Ir", "Ir", "Ir", "Ir", "Ir", "Ir", "Ir", "Ir", "Ir", "Ir", "Ir", "Ir", "Ir", "Ir", "Ir", "Ir", "Ir", "Ir", "Ir", "Ir", "Ir", "Ir", "Ir", "Zr", "Ir", "Ir", "Ir", "Ir", "Ir", "Ir", "Ir", "Ir", "Ir", "Ir", "Ir", "Ir", "Ir", "Ir", "Ir", "Ir", "Ir", "Ir", "Ir", "Ir", "Ir", "Ir", "Ir", "Ir", "Ir", "Ir", "Ir", "Ir", "Ir", "Ir", "Ir", "Ir", "Ir", "Ir", "Ir", "Ir", "Ir", "Ir", "Ir", "Ir", "Ir", "Ir", "Ir", "Ir", "Ir", "Ir", "Ir", "Ir", "Ir", "Ir", "Ir", "Ir", "Ir", "Ir", "Ir", "Ir", "Ir", "Ir", "Ir", "Ir", "Ir", "Ir", "Ir", "Ir", "Ir", "Ir", "Ir"], "cell": [[8.154992, 0.0, 0.0], [0.0, 8.154992, 0.0], [0.0, 0.0, 21.099792]], "positions": [[0.681179, 7.560187, 16.392402], [2.038793, 1.58438, 17.006347], [0.680059, 3.927622, 17.560468], [2.038793, 6.150476, 18.244889], [0.680086, 0.265415, 18.908334], [2.038793, 2.535422, 19.517147], [0.679996, 4.787688, 20.147727], [2.038793, 7.040636, 20.797955], [0.680567, 1.178492, 0.338147], [2.038793, 3.428367, 0.980909], [0.682546, 5.690578, 1.607839], [2.038793, 7.948732, 2.240181], [0.679762, 2.064499, 2.892007], [2.038793, 4.295251, 3.532301], [0.682999, 6.61823, 4.161844], [2.038793, 0.650345, 4.75743], [2.038793, 3.472236, 15.297075], [0.678016, 5.651787, 14.69396], [2.038793, 7.982892, 14.124917], [0.681741, 2.050694, 13.455635], [2.038793, 4.312745, 12.805334], [0.682945, 6.591452, 12.168456], [2.038793, 0.68583, 11.538534], [0.680102, 2.935594, 10.893335], [2.038793, 5.234142, 10.247193], [0.681602, 7.472747, 9.604862], [2.038793, 1.567696, 8.984688], [0.677893, 3.841586, 8.364718], [2.038793, 6.143306, 7.4832], [0.644807, 0.260777, 7.043903], [2.038793, 2.509998, 6.500904], [0.656553, 4.571405, 5.763083], [3.396407, 7.560187, 16.392402], [4.757644, 1.581838, 17.005585], [3.397527, 3.927622, 17.560468], [4.756373, 6.150004, 18.243789], [3.3975, 0.265415, 18.908334], [4.75704, 2.535432, 19.517365], [3.39759, 4.787688, 20.147727], [4.757329, 7.040044, 20.795566], [3.397019, 1.178492, 0.338147], [4.756994, 3.426609, 0.979628], [3.39504, 5.690578, 1.607839], [4.755488, 7.947952, 2.232874], [3.397824, 2.064499, 2.892007], [4.774247, 4.316004, 3.512926], [3.394587, 6.61823, 4.161844], [4.75738, 0.659972, 4.744109], [4.760833, 3.470363, 15.297538], [3.39957, 5.651787, 14.69396], [4.75629, 7.983929, 14.133938], [3.395845, 2.050694, 13.455635], [4.75346, 4.32716, 12.78406], [3.394641, 6.591452, 12.168456], [4.765798, 0.693455, 11.562484], [3.397484, 2.935594, 10.893335], [4.746021, 5.24011, 10.247637], [3.395984, 7.472747, 9.604862], [4.774964, 1.558068, 8.999961], [3.399693, 3.841586, 8.364718], [4.751561, 6.093715, 7.704823], [3.432779, 0.260777, 7.043903], [4.79738, 2.514603, 6.495212], [3.421033, 4.571405, 5.763083], [6.116289, 7.557355, 16.392416], [7.474934, 1.581838, 17.005585], [6.116289, 3.928005, 17.559998], [7.476205, 6.150004, 18.243789], [6.116289, 0.263927, 18.908804], [7.475538, 2.535432, 19.517365], [6.116289, 4.787873, 20.145855], [7.475249, 7.040044, 20.795566], [6.116289, 1.177916, 0.336889], [7.475584, 3.426609, 0.979628], [6.116289, 5.695814, 1.60419], [7.47709, 7.947952, 2.232874], [6.116289, 2.066829, 2.889364], [7.458331, 4.316004, 3.512926], [6.116289, 6.626335, 4.159792], [7.475198, 0.659972, 4.744109], [7.471745, 3.470363, 15.297538], [6.116289, 5.65015, 14.687861], [7.476288, 7.983929, 14.133938], [6.116289, 2.049301, 13.439851], [7.479118, 4.32716, 12.78406], [6.116289, 6.591317, 12.172286], [7.46678, 0.693455, 11.562484], [6.116289, 2.947548, 10.904342], [7.486557, 5.24011, 10.247637], [6.116289, 7.478735, 9.588395], [7.457614, 1.558068, 8.999961], [6.116289, 3.858432, 8.385199], [7.481017, 6.093715, 7.704823], [6.116289, 0.136077, 6.989023], [7.435198, 2.514603, 6.495212], [6.116289, 4.668437, 5.826481]]}, "relaxed_by_dft_angstrom": {"symbols": ["Ir", "Ir", "Ir", "Ir", "Ir", "Ir", "Ir", "Ir", "Ir", "Ir", "Ir", "Ir", "Ir", "Ir", "Ir", "Ir", "Ir", "Ir", "Ir", "Ir", "Ir", "Ir", "Ir", "Ir", "Ir", "Ir", "Ir", "Ir", "Zr", "Ir", "Ir", "Ir", "Ir", "Ir", "Ir", "Ir", "Ir", "Ir", "Ir", "Ir", "Ir", "Ir", "Ir", "Ir", "Ir", "Ir", "Ir", "Ir", "Ir", "Ir", "Ir", "Ir", "Ir", "Ir", "Ir", "Ir", "Ir", "Ir", "Ir", "Ir", "Ir", "Ir", "Ir", "Ir", "Ir", "Ir", "Ir", "Ir", "Ir", "Ir", "Ir", "Ir", "Ir", "Ir", "Ir", "Ir", "Ir", "Ir", "Ir", "Ir", "Ir", "Ir", "Ir", "Ir", "Ir", "Ir", "Ir", "Ir", "Ir", "Ir", "Ir", "Ir", "Ir", "Ir", "Ir", "Ir"], "cell": [[8.154992, 0.0, 0.0], [0.0, 8.154992, 0.0], [0.0, 0.0, 21.099792]], "positions": [[0.681275, 7.563187, 16.392374], [2.038793, 1.585412, 17.010255], [0.67812, 3.931908, 17.556575], [2.038793, 6.147617, 18.243445], [0.681032, 0.262069, 18.909174], [2.038793, 2.535893, 19.516808], [0.679919, 4.784898, 20.149984], [2.038793, 7.036482, 20.797984], [0.680328, 1.17642, 0.334519], [2.038793, 3.41975, 0.983586], [0.682977, 5.683884, 1.609674], [2.038793, 7.951745, 2.234899], [0.679724, 2.057432, 2.899807], [2.038793, 4.286052, 3.532913], [0.684481, 6.613081, 4.152008], [2.038793, 0.641158, 4.756497], [2.038793, 3.464456, 15.297207], [0.678783, 5.648661, 14.697935], [2.038793, 7.972912, 14.11869], [0.682741, 2.049466, 13.458138], [2.038793, 4.312286, 12.813844], [0.68519, 6.593909, 12.165628], [2.038793, 0.689394, 11.543149], [0.682148, 2.940785, 10.890384], [2.038793, 5.237564, 10.243201], [0.682782, 7.474183, 9.598758], [2.038793, 1.567356, 8.988379], [0.681163, 3.84286, 8.361556], [2.038793, 6.158289, 7.466371], [0.651322, 0.274034, 7.046208], [2.038793, 2.512276, 6.494331], [0.6641, 4.580688, 5.763729], [3.396311, 7.563187, 16.392374], [4.757111, 1.581577, 17.008959], [3.399466, 3.931908, 17.556575], [4.754713, 6.147638, 18.242735], [3.396554, 0.262069, 18.909174], [4.757134, 2.535845, 19.516778], [3.397667, 4.784898, 20.149984], [4.757552, 7.035801, 20.79706], [3.397258, 1.17642, 0.334519], [4.756061, 3.420478, 0.982005], [3.394609, 5.683884, 1.609674], [4.755902, 7.951378, 2.230328], [3.397862, 2.057432, 2.899807], [4.774497, 4.309793, 3.516032], [3.393105, 6.613081, 4.152008], [4.761106, 0.645055, 4.752975], [4.764265, 3.465112, 15.296569], [3.398803, 5.648661, 14.697935], [4.75477, 7.981441, 14.133883], [3.394845, 2.049466, 13.458138], [4.751738, 4.329879, 12.785554], [3.392396, 6.593909, 12.165628], [4.767879, 0.696021, 11.56519], [3.395438, 2.940785, 10.890384], [4.746066, 5.24267, 10.243485], [3.394804, 7.474183, 9.598758], [4.778217, 1.564924, 9.007946], [3.396423, 3.84286, 8.361556], [4.761942, 6.102608, 7.701756], [3.426264, 0.274034, 7.046208], [4.800908, 2.520232, 6.491017], [3.413486, 4.580688, 5.763729], [6.116289, 7.557027, 16.393884], [7.475467, 1.581577, 17.008959], [6.116289, 3.929128, 17.55824], [7.477865, 6.147638, 18.242735], [6.116289, 0.259862, 18.910532], [7.475444, 2.535845, 19.516778], [6.116289, 4.786339, 20.147384], [7.475026, 7.035801, 20.79706], [6.116289, 1.178948, 0.332294], [7.476517, 3.420478, 0.982005], [6.116289, 5.687966, 1.601757], [7.476676, 7.951378, 2.230328], [6.116289, 2.061153, 2.896846], [7.458081, 4.309793, 3.516032], [6.116289, 6.618569, 4.138419], [7.471472, 0.645055, 4.752975], [7.468313, 3.465112, 15.296569], [6.116289, 5.649624, 14.687063], [7.477808, 7.981441, 14.133883], [6.116289, 2.050472, 13.445913], [7.48084, 4.329879, 12.785554], [6.116289, 6.593372, 12.173678], [7.464699, 0.696021, 11.56519], [6.116289, 2.956316, 10.905661], [7.486512, 5.24267, 10.243485], [6.116289, 7.481235, 9.590464], [7.454361, 1.564924, 9.007946], [6.116289, 3.86448, 8.381006], [7.470636, 6.102608, 7.701756], [6.116289, 0.156344, 7.008746], [7.43167, 2.520232, 6.491017], [6.116289, 4.677218, 5.827281]]}}, {"cell": "clean Σ5(100) twist boundary", "k_mesh": [4, 4, 2], "energy_eV": -1194859.4701847893, "stress_GPa": [[1.1588, 0.0, -0.0], [0.0, 1.1588, -0.0], [-0.0, -0.0, -0.0754]], "total_site_moment_bohr_magnetons": 0.0, "start_made_by": "relaxation in the learned potential PET-OMat", "start_angstrom": {"symbols": ["Ir", "Ir", "Ir", "Ir", "Ir", "Ir", "Ir", "Ir", "Ir", "Ir", "Ir", "Ir", "Ir", "Ir", "Ir", "Ir", "Ir", "Ir", "Ir", "Ir", "Ir", "Ir", "Ir", "Ir", "Ir", "Ir", "Ir", "Ir", "Ir", "Ir", "Ir", "Ir", "Ir", "Ir", "Ir", "Ir", "Ir", "Ir", "Ir", "Ir", "Ir", "Ir", "Ir", "Ir", "Ir", "Ir", "Ir", "Ir", "Ir", "Ir", "Ir", "Ir", "Ir", "Ir", "Ir", "Ir", "Ir", "Ir", "Ir", "Ir", "Ir", "Ir", "Ir", "Ir", "Ir", "Ir", "Ir", "Ir", "Ir", "Ir", "Ir", "Ir", "Ir", "Ir", "Ir", "Ir", "Ir", "Ir", "Ir", "Ir", "Ir", "Ir", "Ir", "Ir", "Ir", "Ir", "Ir", "Ir", "Ir", "Ir", "Ir", "Ir", "Ir", "Ir", "Ir", "Ir", "Ir", "Ir", "Ir", "Ir"], "cell": [[8.154992, -2.718331, 0.0], [2.718331, 8.154992, 0.0], [0.0, 0.0, 19.742347]], "positions": [[7.869283, 2.595822, 15.988412], [2.447901, 2.577723, 15.988412], [2.449311, 5.312743, 15.67118], [10.605713, 5.329432, 15.988412], [7.902661, -0.125328, 15.988412], [9.24627, 3.935602, 17.812352], [3.807344, 3.971553, 17.812352], [6.508831, 1.234114, 17.812352], [1.090146, 1.235247, 17.849702], [9.263113, 1.236379, 17.812352], [10.581943, 5.308382, 0.010557], [7.881611, -0.101558, 0.010557], [7.890333, 2.572052, 0.010557], [2.471671, 2.598773, 0.010557], [2.449311, 5.312743, 0.010557], [1.090146, 1.235247, 1.913758], [9.263113, 1.236379, 1.951109], [9.24627, 3.935602, 1.951109], [3.807344, 3.971553, 1.951109], [6.508831, 1.234114, 1.951109], [2.447901, 2.577723, 3.775049], [2.449311, 5.312743, 4.09228], [5.169051, 2.611102, 3.775049], [7.902661, -0.125328, 3.775049], [7.869283, 2.595822, 3.775049], [8.715669, 2.313693, 13.646222], [2.73003, 3.424109, 13.646222], [10.323584, 4.483046, 13.646222], [7.056275, 0.1568, 13.646222], [1.090146, 1.235247, 13.963454], [2.449311, 5.312743, 11.784931], [4.635667, 3.695446, 11.822282], [6.784939, 2.062438, 11.822282], [8.987006, 0.408056, 11.822282], [8.417947, 4.211709, 11.822282], [7.087378, 0.163186, 9.88173], [1.090146, 1.235247, 9.88173], [8.684567, 2.307308, 9.88173], [2.736415, 3.393007, 9.88173], [10.317198, 4.514148, 9.88173], [8.987006, 0.408056, 7.941179], [2.981285, 1.493379, 7.941179], [2.449311, 5.312743, 7.978529], [4.635667, 3.695446, 7.941179], [6.784939, 2.062438, 7.941179], [2.73003, 3.424109, 6.117239], [10.323584, 4.483046, 6.117239], [7.056275, 0.1568, 6.117239], [1.090146, 1.235247, 5.800007], [8.715669, 2.313693, 6.117239], [2.432621, -0.122508, 15.988412], [7.884562, 5.296053, 15.988412], [5.167641, -0.123918, 15.67118], [5.169051, 2.611102, 15.988412], [5.184331, 5.311333, 15.988412], [3.809609, 1.217271, 17.812352], [6.525674, -1.465108, 17.812352], [3.7905, 6.670776, 17.812352], [6.526807, 3.953578, 17.849702], [6.544783, 6.673041, 17.812352], [5.145281, 2.590051, 0.010557], [5.163281, 5.335103, 0.010557], [2.453672, -0.146278, 0.010557], [7.908332, 5.317104, 0.010557], [5.167641, -0.123918, 0.010557], [6.526807, 3.953578, 1.913758], [6.544783, 6.673041, 1.951109], [3.809609, 1.217271, 1.951109], [6.525674, -1.465108, 1.951109], [3.7905, 6.670776, 1.951109], [7.884562, 5.296053, 3.775049], [5.167641, -0.123918, 4.09228], [10.605713, 5.329432, 3.775049], [5.184331, 5.311333, 3.775049], [2.432621, -0.122508, 3.775049], [3.279008, -0.404637, 13.646222], [8.166691, 6.14244, 13.646222], [4.886923, 1.764716, 13.646222], [4.337945, 5.593462, 13.646222], [6.526807, 3.953578, 13.963454], [5.167641, -0.123918, 11.784931], [7.353997, -1.741215, 11.822282], [4.066608, 7.499099, 11.822282], [6.268675, 5.844717, 11.822282], [2.981285, 1.493379, 11.822282], [4.369047, 5.599847, 9.88173], [6.526807, 3.953578, 9.88173], [3.247905, -0.411023, 9.88173], [8.173077, 6.111337, 9.88173], [4.880537, 1.795818, 9.88173], [6.268675, 5.844717, 7.941179], [8.417947, 4.211709, 7.941179], [5.167641, -0.123918, 7.978529], [7.353997, -1.741215, 7.941179], [4.066608, 7.499099, 7.941179], [8.166691, 6.14244, 6.117239], [4.886923, 1.764716, 6.117239], [4.337945, 5.593462, 6.117239], [6.526807, 3.953578, 5.800007], [3.279008, -0.404637, 6.117239]]}, "relaxed_by_dft_angstrom": {"symbols": ["Ir", "Ir", "Ir", "Ir", "Ir", "Ir", "Ir", "Ir", "Ir", "Ir", "Ir", "Ir", "Ir", "Ir", "Ir", "Ir", "Ir", "Ir", "Ir", "Ir", "Ir", "Ir", "Ir", "Ir", "Ir", "Ir", "Ir", "Ir", "Ir", "Ir", "Ir", "Ir", "Ir", "Ir", "Ir", "Ir", "Ir", "Ir", "Ir", "Ir", "Ir", "Ir", "Ir", "Ir", "Ir", "Ir", "Ir", "Ir", "Ir", "Ir", "Ir", "Ir", "Ir", "Ir", "Ir", "Ir", "Ir", "Ir", "Ir", "Ir", "Ir", "Ir", "Ir", "Ir", "Ir", "Ir", "Ir", "Ir", "Ir", "Ir", "Ir", "Ir", "Ir", "Ir", "Ir", "Ir", "Ir", "Ir", "Ir", "Ir", "Ir", "Ir", "Ir", "Ir", "Ir", "Ir", "Ir", "Ir", "Ir", "Ir", "Ir", "Ir", "Ir", "Ir", "Ir", "Ir", "Ir", "Ir", "Ir", "Ir"], "cell": [[8.154992, -2.718331, 0.0], [2.718331, 8.154992, 0.0], [0.0, 0.0, 19.742347]], "positions": [[7.865153, 2.603709, 15.983726], [2.440014, 2.573593, 15.983726], [2.449311, 5.312743, 15.682297], [10.6136, 5.333562, 15.983726], [7.906791, -0.133215, 15.983726], [9.245065, 3.939714, 17.816156], [3.808549, 3.967441, 17.816156], [6.512943, 1.235319, 17.816156], [1.090145, 1.235247, 17.852716], [9.259001, 1.235174, 17.816156], [10.582597, 5.306765, 0.010557], [7.879994, -0.102212, 0.010557], [7.89195, 2.572706, 0.010557], [2.471017, 2.60039, 0.010557], [2.449311, 5.312743, 0.010557], [1.090145, 1.235247, 1.910745], [9.259001, 1.235174, 1.947305], [9.245065, 3.939714, 1.947305], [3.808549, 3.967441, 1.947305], [6.512943, 1.235319, 1.947305], [2.440014, 2.573593, 3.779735], [2.449311, 5.312743, 4.081163], [5.176938, 2.615231, 3.779735], [7.906791, -0.133215, 3.779735], [7.865153, 2.603709, 3.779735], [8.723705, 2.317525, 13.650908], [2.726198, 3.432145, 13.650908], [10.327416, 4.47501, 13.650908], [7.04824, 0.152968, 13.650908], [1.090145, 1.235247, 13.952337], [2.449311, 5.312743, 11.781919], [4.632236, 3.692879, 11.818478], [6.787506, 2.059006, 11.818478], [8.984439, 0.411487, 11.818478], [8.421378, 4.214276, 11.818478], [7.088279, 0.161693, 9.88173], [1.090145, 1.235247, 9.88173], [8.683665, 2.308801, 9.88173], [2.734922, 3.392105, 9.88173], [10.318692, 4.51505, 9.88173], [8.984439, 0.411487, 7.944983], [2.984717, 1.495946, 7.944983], [2.449311, 5.312743, 7.981542], [4.632236, 3.692879, 7.944983], [6.787506, 2.059006, 7.944983], [2.726198, 3.432145, 6.112553], [10.327416, 4.47501, 6.112553], [7.04824, 0.152968, 6.112553], [1.090145, 1.235247, 5.811124], [8.723705, 2.317525, 6.112553], [2.428492, -0.114621, 15.983726], [7.876675, 5.291924, 15.983726], [5.167641, -0.123918, 15.682297], [5.176938, 2.615231, 15.983726], [5.188461, 5.303446, 15.983726], [3.808404, 1.221383, 17.816156], [6.526879, -1.46922, 17.816156], [3.794613, 6.671981, 17.816156], [6.526807, 3.953578, 17.852716], [6.540671, 6.671836, 17.816156], [5.145935, 2.588434, 0.010557], [5.161664, 5.334449, 0.010557], [2.455289, -0.145625, 0.010557], [7.907679, 5.318721, 0.010557], [5.167641, -0.123918, 0.010557], [6.526807, 3.953578, 1.910745], [6.540671, 6.671836, 1.947305], [3.808404, 1.221383, 1.947305], [6.526879, -1.46922, 1.947305], [3.794613, 6.671981, 1.947305], [7.876675, 5.291924, 3.779735], [5.167641, -0.123918, 4.081163], [10.6136, 5.333562, 3.779735], [5.188461, 5.303446, 3.779735], [2.428492, -0.114621, 3.779735], [3.287043, -0.400805, 13.650908], [8.162859, 6.150475, 13.650908], [4.890755, 1.75668, 13.650908], [4.329909, 5.58963, 13.650908], [6.526807, 3.953578, 13.952337], [5.167641, -0.123918, 11.781919], [7.350566, -1.743783, 11.818478], [4.069175, 7.495668, 11.818478], [6.266108, 5.848149, 11.818478], [2.984717, 1.495946, 11.818478], [4.369949, 5.598354, 9.88173], [6.526807, 3.953578, 9.88173], [3.247004, -0.40953, 9.88173], [8.171584, 6.110436, 9.88173], [4.88203, 1.796719, 9.88173], [6.266108, 5.848149, 7.944983], [8.421378, 4.214276, 7.944983], [5.167641, -0.123918, 7.981542], [7.350566, -1.743783, 7.944983], [4.069175, 7.495668, 7.944983], [8.162859, 6.150475, 6.112553], [4.890755, 1.75668, 6.112553], [4.329909, 5.58963, 6.112553], [6.526807, 3.953578, 5.811124], [3.287043, -0.400805, 6.112553]]}}, {"cell": "Σ5(100) twist boundary with one Zr", "site": "in place of one Ir, 0.0 Å from site 2, 12 neighbours at 2.79–2.86 Å and the next at 3.80", "energy_from_the_grain_eV": -0.826, "k_mesh": [4, 4, 2], "energy_eV": -1187108.9636920975, "stress_GPa": [[-0.0587, 0.0, -0.0], [0.0, -0.0587, 0.0], [-0.0, 0.0, -1.5176]], "total_site_moment_bohr_magnetons": 0.0, "start_made_by": "relaxation in the learned potential PET-OMat", "start_angstrom": {"symbols": ["Ir", "Ir", "Ir", "Ir", "Ir", "Ir", "Ir", "Ir", "Ir", "Ir", "Ir", "Ir", "Ir", "Ir", "Ir", "Ir", "Ir", "Ir", "Ir", "Ir", "Ir", "Ir", "Ir", "Ir", "Ir", "Ir", "Ir", "Ir", "Ir", "Ir", "Ir", "Ir", "Ir", "Ir", "Ir", "Ir", "Ir", "Ir", "Ir", "Ir", "Ir", "Ir", "Ir", "Ir", "Ir", "Ir", "Ir", "Ir", "Zr", "Ir", "Ir", "Ir", "Ir", "Ir", "Ir", "Ir", "Ir", "Ir", "Ir", "Ir", "Ir", "Ir", "Ir", "Ir", "Ir", "Ir", "Ir", "Ir", "Ir", "Ir", "Ir", "Ir", "Ir", "Ir", "Ir", "Ir", "Ir", "Ir", "Ir", "Ir", "Ir", "Ir", "Ir", "Ir", "Ir", "Ir", "Ir", "Ir", "Ir", "Ir", "Ir", "Ir", "Ir", "Ir", "Ir", "Ir", "Ir", "Ir", "Ir", "Ir"], "cell": [[8.154992, -2.718331, 0.0], [2.718331, 8.154992, 0.0], [0.0, 0.0, 19.742347]], "positions": [[7.866844, 2.607977, 15.987271], [2.441002, 2.575002, 15.986382], [2.450028, 5.316212, 15.688763], [10.614046, 5.339091, 15.986382], [7.909569, -0.129476, 15.986382], [9.245655, 3.94556, 17.816346], [3.809394, 3.968533, 17.816346], [6.516037, 1.238915, 17.816346], [1.090863, 1.238716, 17.853539], [9.260577, 1.238395, 17.815439], [10.583646, 5.311686, 0.010371], [7.882164, -0.099075, 0.010371], [7.89639, 2.579225, 0.003775], [2.471403, 2.602407, 0.010371], [2.450028, 5.316212, 0.003522], [1.090863, 1.238716, 1.922402], [9.257514, 1.241167, 1.94308], [9.224814, 3.924139, 1.921917], [3.830235, 3.989954, 1.921917], [6.494616, 1.259756, 1.921917], [2.443841, 2.597897, 3.749617], [2.450028, 5.316212, 4.09327], [5.17224, 2.621238, 3.779173], [7.886673, -0.126637, 3.749617], [7.863331, 2.601762, 3.779173], [8.722993, 2.317818, 13.659681], [2.727417, 3.437803, 13.659951], [10.327631, 4.47629, 13.659951], [7.046768, 0.156939, 13.659951], [1.090863, 1.238716, 13.955267], [2.450028, 5.316212, 11.794215], [4.631783, 3.698243, 11.832131], [6.786328, 2.061304, 11.832131], [8.986328, 0.415592, 11.829503], [8.423265, 4.215849, 11.832131], [7.095475, 0.166227, 9.895725], [1.090863, 1.238716, 9.894166], [8.68297, 2.336851, 9.912985], [2.736704, 3.389094, 9.895725], [10.318344, 4.524998, 9.895725], [8.985333, 0.417595, 7.970374], [2.988074, 1.499238, 7.970374], [2.450028, 5.316212, 7.996399], [4.63091, 3.702252, 7.960012], [6.782319, 2.060431, 7.960012], [2.751515, 3.465525, 6.118052], [10.303533, 4.448567, 6.118052], [7.019046, 0.181037, 6.118052], [1.090863, 1.238716, 5.847029], [8.706901, 2.2837, 6.117471], [2.427149, -0.111423, 15.986382], [7.876592, 5.296367, 15.987271], [5.168359, -0.12045, 15.688763], [5.178455, 2.617725, 15.987271], [5.188204, 5.306115, 15.987271], [3.808874, 1.223993, 17.815439], [6.527843, -1.464893, 17.815439], [3.794471, 6.675696, 17.815439], [6.527524, 3.957046, 17.846446], [6.539011, 6.675177, 17.816346], [5.149702, 2.58818, 0.003775], [5.158658, 5.334867, 0.003775], [2.454553, -0.141825, 0.010371], [7.905346, 5.325913, 0.003775], [5.168359, -0.12045, 0.003522], [6.527524, 3.957046, 1.910834], [6.560432, 6.654336, 1.921917], [3.811646, 1.227056, 1.94308], [6.525071, -1.467956, 1.94308], [3.797534, 6.672925, 1.94308], [7.882807, 5.292853, 3.779173], [5.168359, -0.12045, 4.09327], [10.611207, 5.316196, 3.749617], [5.191717, 5.31233, 3.779173], [2.450045, -0.114261, 3.749617], [3.28995, -0.397838, 13.659951], [8.166751, 6.152514, 13.659681], [4.888297, 1.761577, 13.659681], [4.332055, 5.596274, 13.659681], [6.527524, 3.957046, 13.963536], [5.168359, -0.12045, 11.794215], [7.350647, -1.739143, 11.829503], [4.06872, 7.4985, 11.829503], [6.26872, 5.852788, 11.832131], [2.986071, 1.498243, 11.829503], [4.372078, 5.577242, 9.912985], [6.527524, 3.957046, 9.900603], [3.241242, -0.407126, 9.895725], [8.14772, 6.112493, 9.912985], [4.907328, 1.801599, 9.912985], [6.272729, 5.85366, 7.960012], [8.424138, 4.21184, 7.960012], [5.168359, -0.12045, 7.996399], [7.348645, -1.740138, 7.970374], [4.069715, 7.496498, 7.970374], [8.200869, 6.136422, 6.117471], [4.854179, 1.777669, 6.117471], [4.348147, 5.630392, 6.117471], [6.527524, 3.957046, 5.812336], [3.317672, -0.421936, 6.118052]]}, "relaxed_by_dft_angstrom": {"symbols": ["Ir", "Ir", "Ir", "Ir", "Ir", "Ir", "Ir", "Ir", "Ir", "Ir", "Ir", "Ir", "Ir", "Ir", "Ir", "Ir", "Ir", "Ir", "Ir", "Ir", "Ir", "Ir", "Ir", "Ir", "Ir", "Ir", "Ir", "Ir", "Ir", "Ir", "Ir", "Ir", "Ir", "Ir", "Ir", "Ir", "Ir", "Ir", "Ir", "Ir", "Ir", "Ir", "Ir", "Ir", "Ir", "Ir", "Ir", "Ir", "Zr", "Ir", "Ir", "Ir", "Ir", "Ir", "Ir", "Ir", "Ir", "Ir", "Ir", "Ir", "Ir", "Ir", "Ir", "Ir", "Ir", "Ir", "Ir", "Ir", "Ir", "Ir", "Ir", "Ir", "Ir", "Ir", "Ir", "Ir", "Ir", "Ir", "Ir", "Ir", "Ir", "Ir", "Ir", "Ir", "Ir", "Ir", "Ir", "Ir", "Ir", "Ir", "Ir", "Ir", "Ir", "Ir", "Ir", "Ir", "Ir", "Ir", "Ir", "Ir"], "cell": [[8.154992, -2.718331, 0.0], [2.718331, 8.154992, 0.0], [0.0, 0.0, 19.742347]], "positions": [[7.869144, 2.607973, 15.989371], [2.442564, 2.574596, 15.985392], [2.450028, 5.316212, 15.687959], [10.612484, 5.339496, 15.985392], [7.909974, -0.127914, 15.985392], [9.246569, 3.945233, 17.816203], [3.808479, 3.968859, 17.816203], [6.515711, 1.238001, 17.816203], [1.090863, 1.238716, 17.852551], [9.26081, 1.237908, 17.815828], [10.583847, 5.311875, 0.010369], [7.882353, -0.099276, 0.010369], [7.89434, 2.577246, 0.0036], [2.471202, 2.602218, 0.010369], [2.450028, 5.316212, 0.006506], [1.090863, 1.238716, 1.925058], [9.260125, 1.245853, 1.944636], [9.226071, 3.928738, 1.922929], [3.828977, 3.985354, 1.922929], [6.499216, 1.258499, 1.922929], [2.445962, 2.597544, 3.746572], [2.450028, 5.316212, 4.093763], [5.17594, 2.619763, 3.7823], [7.887026, -0.124516, 3.746572], [7.864807, 2.605462, 3.7823], [8.722977, 2.320432, 13.660213], [2.726974, 3.437454, 13.658148], [10.328074, 4.476638, 13.658148], [7.047116, 0.156496, 13.658148], [1.090863, 1.238716, 13.958231], [2.450028, 5.316212, 11.791693], [4.633394, 3.695055, 11.833048], [6.789515, 2.062916, 11.833048], [8.986343, 0.415987, 11.828658], [8.421654, 4.219037, 11.833048], [7.093404, 0.168021, 9.894471], [1.090863, 1.238716, 9.898869], [8.683494, 2.337159, 9.911679], [2.738499, 3.391166, 9.894471], [10.316549, 4.522926, 9.894471], [8.988643, 0.414314, 7.971721], [2.984792, 1.495927, 7.971721], [2.450028, 5.316212, 7.99141], [4.628337, 3.706189, 7.956428], [6.778382, 2.057859, 7.956428], [2.74821, 3.464655, 6.115274], [10.306839, 4.449438, 6.115274], [7.019915, 0.177732, 6.115274], [1.090863, 1.238716, 5.850873], [8.700639, 2.274795, 6.120165], [2.426743, -0.112986, 15.985392], [7.876598, 5.298666, 15.989371], [5.168359, -0.12045, 15.687959], [5.178451, 2.615426, 15.989371], [5.185904, 5.30612, 15.989371], [3.808386, 1.223761, 17.815828], [6.528331, -1.46466, 17.815828], [3.794239, 6.676184, 17.815828], [6.527524, 3.957046, 17.846078], [6.539337, 6.676091, 17.816203], [5.147724, 2.59023, 0.0036], [5.160708, 5.336846, 0.0036], [2.454365, -0.141623, 0.010369], [7.907324, 5.323862, 0.0036], [5.168359, -0.12045, 0.006506], [6.527524, 3.957046, 1.907422], [6.555832, 6.655593, 1.922929], [3.816331, 1.224445, 1.944636], [6.520386, -1.465345, 1.944636], [3.794923, 6.668239, 1.944636], [7.879108, 5.294329, 3.7823], [5.168359, -0.12045, 4.093763], [10.609087, 5.316548, 3.746572], [5.190241, 5.30863, 3.7823], [2.449691, -0.116383, 3.746572], [3.289601, -0.397396, 13.658148], [8.164138, 6.152499, 13.660213], [4.89091, 1.761594, 13.660213], [4.332071, 5.59366, 13.660213], [6.527524, 3.957046, 13.967182], [5.168359, -0.12045, 11.791693], [7.350253, -1.739127, 11.828658], [4.068705, 7.498106, 11.828658], [6.265533, 5.851176, 11.833048], [2.986465, 1.498227, 11.828658], [4.371555, 5.576934, 9.911679], [6.527524, 3.957046, 9.899987], [3.243313, -0.408921, 9.894471], [8.147412, 6.113016, 9.911679], [4.907637, 1.801077, 9.911679], [6.276667, 5.856233, 7.956428], [8.426711, 4.207904, 7.956428], [5.168359, -0.12045, 7.99141], [7.351926, -1.736827, 7.971721], [4.066405, 7.499779, 7.971721], [8.209776, 6.130161, 6.120165], [4.845273, 1.783932, 6.120165], [4.35441, 5.639298, 6.120165], [6.527524, 3.957046, 5.818593], [3.316802, -0.418631, 6.115274]]}}, {"cell": "Σ5(100) twist boundary with one Zr", "site": "in place of one Ir, 0.1 Å from site 3, with like sites only 2.70 Å apart, 12 neighbours at 2.69–2.85 Å and the next at 3.75", "energy_from_the_grain_eV": -0.339, "k_mesh": [4, 4, 2], "energy_eV": -1187108.483593788, "stress_GPa": [[-0.4235, -0.0732, -0.312], [-0.0732, -0.1604, -0.3389], [-0.312, -0.3389, -1.2088]], "total_site_moment_bohr_magnetons": 0.0, "start_made_by": "relaxation in the learned potential PET-OMat", "start_angstrom": {"symbols": ["Ir", "Ir", "Ir", "Ir", "Ir", "Ir", "Ir", "Ir", "Ir", "Ir", "Ir", "Ir", "Ir", "Ir", "Ir", "Ir", "Ir", "Ir", "Ir", "Ir", "Ir", "Ir", "Ir", "Ir", "Ir", "Ir", "Ir", "Ir", "Ir", "Ir", "Ir", "Ir", "Zr", "Ir", "Ir", "Ir", "Ir", "Ir", "Ir", "Ir", "Ir", "Ir", "Ir", "Ir", "Ir", "Ir", "Ir", "Ir", "Ir", "Ir", "Ir", "Ir", "Ir", "Ir", "Ir", "Ir", "Ir", "Ir", "Ir", "Ir", "Ir", "Ir", "Ir", "Ir", "Ir", "Ir", "Ir", "Ir", "Ir", "Ir", "Ir", "Ir", "Ir", "Ir", "Ir", "Ir", "Ir", "Ir", "Ir", "Ir", "Ir", "Ir", "Ir", "Ir", "Ir", "Ir", "Ir", "Ir", "Ir", "Ir", "Ir", "Ir", "Ir", "Ir", "Ir", "Ir", "Ir", "Ir", "Ir", "Ir"], "cell": [[8.154992, -2.718331, 0.0], [2.718331, 8.154992, 0.0], [0.0, 0.0, 19.742347]], "positions": [[7.871209, 2.628235, 15.995267], [2.457489, 2.589455, 15.995124], [2.487159, 5.335269, 15.745724], [10.626745, 5.359324, 15.99004], [7.930766, -0.101501, 16.008978], [9.258661, 3.95992, 17.824525], [3.823071, 3.98413, 17.82729], [6.526963, 1.255483, 17.827457], [1.106567, 1.25522, 17.864477], [9.275813, 1.25827, 17.826481], [10.596977, 5.323851, 0.019847], [7.891526, -0.085356, 0.01883], [7.903623, 2.589684, 0.01659], [2.484893, 2.617844, 0.018618], [2.462992, 5.330812, 0.019667], [1.099799, 1.251399, 1.914721], [9.269551, 1.250755, 1.952163], [9.255541, 3.952698, 1.950504], [3.819902, 3.981452, 1.952377], [6.524869, 1.249811, 1.953361], [2.451069, 2.586634, 3.776333], [2.45278, 5.32578, 4.079311], [5.186862, 2.628807, 3.784298], [7.91955, -0.119419, 3.785407], [7.874061, 2.617909, 3.780344], [8.760505, 2.316469, 13.692211], [2.707426, 3.432095, 13.65198], [10.328134, 4.483294, 13.66059], [7.031958, 0.064264, 13.687014], [1.098688, 1.236635, 13.963675], [2.395557, 5.322506, 11.779995], [4.582538, 3.693379, 11.825661], [6.759072, 2.059578, 11.883617], [8.977193, 0.394324, 11.831306], [8.444991, 4.215314, 11.820747], [7.082569, 0.139131, 9.861457], [1.080201, 1.225181, 9.877394], [8.686651, 2.299621, 9.848674], [2.722431, 3.380132, 9.883951], [10.308079, 4.507329, 9.872706], [8.971009, 0.401165, 7.940311], [2.947423, 1.48594, 7.918079], [2.460604, 5.304098, 7.964638], [4.625895, 3.681472, 7.94256], [6.778931, 2.048556, 7.948836], [2.719918, 3.428326, 6.109052], [10.321434, 4.473647, 6.106963], [7.038792, 0.14608, 6.110008], [1.094552, 1.236533, 5.81285], [8.718324, 2.311636, 6.110186], [2.441862, -0.095037, 15.993523], [7.89386, 5.316145, 16.000484], [5.179292, -0.110291, 15.703121], [5.19878, 2.638233, 15.997556], [5.19657, 5.331153, 16.001498], [3.823358, 1.237482, 17.826473], [6.542413, -1.450975, 17.827548], [3.806399, 6.693712, 17.826188], [6.541078, 3.982352, 17.866828], [6.555572, 6.694025, 17.826528], [5.159593, 2.606333, 0.017641], [5.171967, 5.352485, 0.020772], [2.466651, -0.129398, 0.01823], [7.921901, 5.338466, 0.019869], [5.181061, -0.106015, 0.019957], [6.537607, 3.968246, 1.913809], [6.551404, 6.688012, 1.952432], [3.820955, 1.23639, 1.951274], [6.537237, -1.454529, 1.954143], [3.805204, 6.686524, 1.952435], [7.886261, 5.302477, 3.777724], [5.173016, -0.112241, 4.076922], [10.623897, 5.347284, 3.782604], [5.198186, 5.317383, 3.78305], [2.437896, -0.0998, 3.77622], [3.26387, -0.441692, 13.647224], [8.137354, 6.121937, 13.640402], [4.808914, 1.712547, 13.711895], [4.301445, 5.577906, 13.659507], [6.508969, 3.99305, 13.981859], [5.137813, -0.155745, 11.783455], [7.358411, -1.719436, 11.81788], [4.058687, 7.482718, 11.813456], [6.23812, 5.778264, 11.824253], [3.010477, 1.468212, 11.820356], [4.356472, 5.585427, 9.881985], [6.511908, 3.958472, 9.851348], [3.236105, -0.422687, 9.879512], [8.163038, 6.102393, 9.884724], [4.858022, 1.777744, 9.862453], [6.258674, 5.860692, 7.933138], [8.408624, 4.206196, 7.938498], [5.158437, -0.129393, 7.977746], [7.347125, -1.77349, 7.922749], [4.064452, 7.481297, 7.941797], [8.157022, 6.146396, 6.108664], [4.880763, 1.750992, 6.108716], [4.320279, 5.581801, 6.109825], [6.520579, 3.952739, 5.810626], [3.283598, -0.416531, 6.104443]]}, "relaxed_by_dft_angstrom": {"symbols": ["Ir", "Ir", "Ir", "Ir", "Ir", "Ir", "Ir", "Ir", "Ir", "Ir", "Ir", "Ir", "Ir", "Ir", "Ir", "Ir", "Ir", "Ir", "Ir", "Ir", "Ir", "Ir", "Ir", "Ir", "Ir", "Ir", "Ir", "Ir", "Ir", "Ir", "Ir", "Ir", "Zr", "Ir", "Ir", "Ir", "Ir", "Ir", "Ir", "Ir", "Ir", "Ir", "Ir", "Ir", "Ir", "Ir", "Ir", "Ir", "Ir", "Ir", "Ir", "Ir", "Ir", "Ir", "Ir", "Ir", "Ir", "Ir", "Ir", "Ir", "Ir", "Ir", "Ir", "Ir", "Ir", "Ir", "Ir", "Ir", "Ir", "Ir", "Ir", "Ir", "Ir", "Ir", "Ir", "Ir", "Ir", "Ir", "Ir", "Ir", "Ir", "Ir", "Ir", "Ir", "Ir", "Ir", "Ir", "Ir", "Ir", "Ir", "Ir", "Ir", "Ir", "Ir", "Ir", "Ir", "Ir", "Ir", "Ir", "Ir"], "cell": [[8.154992, -2.718331, 0.0], [2.718331, 8.154992, 0.0], [0.0, 0.0, 19.742347]], "positions": [[7.880394, 2.631353, 16.000552], [2.466664, 2.589699, 15.991805], [2.492869, 5.340529, 15.734076], [10.629649, 5.359618, 15.987861], [7.935402, -0.092613, 16.009306], [9.26224, 3.963213, 17.823764], [3.825834, 3.988889, 17.825375], [6.53054, 1.259317, 17.828817], [1.111539, 1.257467, 17.860944], [9.281976, 1.259611, 17.825919], [10.601712, 5.32639, 0.018664], [7.897095, -0.082567, 0.017166], [7.90663, 2.592084, 0.015931], [2.488446, 2.620285, 0.017523], [2.465152, 5.333143, 0.018399], [1.103768, 1.254286, 1.914658], [9.273476, 1.254261, 1.954499], [9.259384, 3.956195, 1.950136], [3.823322, 3.983335, 1.953176], [6.528112, 1.253248, 1.951601], [2.455795, 2.590947, 3.775284], [2.454993, 5.328764, 4.074786], [5.190074, 2.629761, 3.784809], [7.919564, -0.114192, 3.785045], [7.876624, 2.621455, 3.779979], [8.760719, 2.314566, 13.701448], [2.70319, 3.42464, 13.647753], [10.324164, 4.482814, 13.657381], [7.028099, 0.05664, 13.693399], [1.090236, 1.229707, 13.960037], [2.38681, 5.320727, 11.780819], [4.583097, 3.685924, 11.825768], [6.754971, 2.058803, 11.908627], [8.979, 0.395964, 11.831074], [8.435074, 4.210882, 11.817635], [7.073758, 0.142824, 9.864075], [1.076921, 1.223586, 9.876202], [8.675981, 2.295949, 9.849322], [2.720494, 3.377106, 9.880549], [10.302788, 4.508076, 9.872355], [8.966813, 0.398989, 7.941565], [2.944579, 1.487311, 7.918727], [2.460055, 5.300666, 7.962633], [4.623233, 3.679665, 7.941571], [6.776325, 2.047669, 7.948601], [2.717034, 3.423234, 6.110291], [10.318301, 4.474504, 6.105322], [7.038678, 0.141281, 6.111123], [1.091878, 1.230661, 5.807869], [8.716103, 2.30794, 6.11232], [2.44394, -0.094885, 15.99021], [7.897673, 5.317729, 15.999987], [5.180774, -0.112395, 15.713464], [5.204535, 2.641379, 16.001282], [5.200737, 5.333679, 16.00045], [3.827496, 1.235911, 17.822622], [6.54804, -1.446, 17.826002], [3.809439, 6.697198, 17.825459], [6.548522, 3.985248, 17.867511], [6.560526, 6.695462, 17.825612], [5.16071, 2.608904, 0.014518], [5.174651, 5.354285, 0.019724], [2.470413, -0.127723, 0.017741], [7.926985, 5.342111, 0.020542], [5.184907, -0.103347, 0.018992], [6.540521, 3.971735, 1.913843], [6.554535, 6.690432, 1.951441], [3.825298, 1.239346, 1.950957], [6.540817, -1.451767, 1.952881], [3.807082, 6.688777, 1.950576], [7.888865, 5.305786, 3.777353], [5.175628, -0.110672, 4.080012], [10.627048, 5.348627, 3.78174], [5.199447, 5.322609, 3.783207], [2.442185, -0.095867, 3.773783], [3.254329, -0.447982, 13.64545], [8.138766, 6.118815, 13.640351], [4.79701, 1.707996, 13.725126], [4.293857, 5.576629, 13.657072], [6.496596, 3.997085, 13.975691], [5.138581, -0.15689, 11.786103], [7.354183, -1.71545, 11.81538], [4.053852, 7.479324, 11.811553], [6.239793, 5.773108, 11.825774], [3.009303, 1.463946, 11.819541], [4.352264, 5.583424, 9.884778], [6.508444, 3.943027, 9.856196], [3.232478, -0.429056, 9.876551], [8.158913, 6.096338, 9.882259], [4.860692, 1.773185, 9.864686], [6.256673, 5.860225, 7.929738], [8.403288, 4.203557, 7.936531], [5.153787, -0.128881, 7.975933], [7.341871, -1.776905, 7.924392], [4.06036, 7.479769, 7.945341], [8.15653, 6.144359, 6.1102], [4.877111, 1.749707, 6.107214], [4.318306, 5.582941, 6.109387], [6.51931, 3.95086, 5.818812], [3.275862, -0.418901, 6.105024]]}}], "run_times": ["r²SCAN equation of state in the DFT code (1 atoms): 7 s on 16 vCPUs (AMD EPYC).", "vibrations with the learned potential PET-OMat (108 atoms): 88 s on 16 vCPUs (AMD EPYC).", "search for sites, and vibrations, with the learned potential PET-OMat, 4 runs (88 to 108 atoms): 67 to 200 s each on 16 vCPUs (AMD EPYC, Intel Xeon).", "r²SCAN relaxation, 12 runs (88 to 108 atoms): 32 to 949 s each on 16 vCPUs (AMD EPYC, Intel Xeon).", "search for the boundary's structure with the learned potential PET-OMat, 3 runs (88 to 100 atoms): 63 to 69 s each on 16 vCPUs (AMD EPYC)."]}